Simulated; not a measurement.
{"material": "Os in Mo at 400 K", "family": "solutes at the grain boundaries of liners, plugs and other chip metals", "design": {"metal": "Mo", "solute": "Os", "kelvin": 400}, "subject": "A solute's segregation to high-angle grain boundaries of a metal", "method": "The DFT code: r²SCAN with PAW at 420 eV and Gaussian smearing of 0.2 eV, extrapolated to none, with spin where the host is Co, and a starting spin on solutes that may keep one. One solute lies in a crystal of 96 to 128 atoms, or at one of three high-angle boundaries in a periodic bicrystal of 80 to 112. The learned potential PET-OMat (or PET-MAD, for Ti, and for O and F in Co, Mo and W) picks up to four sites at each, and DFT relaxes them. The boundaries' widths, the harmonic vibrations and the thermal expansion come from such a potential. White and Coghlan's isotherm combines the sites. Each energy is corrected, from DFT's stress, for the strain that the cell would release if the grain could swell or the boundary widen. The boundary's stiffness is the potential's.", "check_against_measurements": {"summary": "No usable free energy of one solute was found measured in any of these metals, so the checks are on others. On fourteen pairs in Cu, Ni, Al, Pt and Nb, the change between two solutes was 0.28 eV off, against 0.46 for predicting no change, and on ten in Fe it was 0.55 against 0.35, mostly since P and S were 1.1 and 0.7 eV too strong, with nearly every large change in the right direction. The measured values were about 0.6 of ours, so the error grows with the strength. Four pairs in hcp metals were checked, which is too few for a verdict. Ca and Y in Mg (−0.37 and −0.25 eV) were near the −0.32 and −0.27 that we derived from single boundaries' profiles (Mouhib 2024, whose own value from the peak is about −0.16, and Robson 2016). Co and Cr in Zr were too strong by 1.2 and 0.5 eV, against tracer diffusion's −0.07 and 0 (Corvalán Moya 2007), and the cause is unchecked. In an as-grown Ru film, which needn't be at equilibrium, one impurity that segregates in our calculation wasn't enriched at the boundaries (Wang and co-workers). Nothing checks the deepest site or the added volume, and the clean boundaries' energies, which the reports print, failed a check against hot metals, by threefold in W and Mo.", "properties": {"free energy of segregation to the boundaries": {"bar": "unchecked", "least_change_taken_as_resolved": "0.7 eV"}}, "failed": {"a clean boundary's energy": "an error in a change of 0.60 in the logarithm, against a bar of 0.30 and 0.50 for predicting no change"}}, "limits": "Three ordered boundaries stand for a polycrystal's. The sites fill independently, so solutes neither attract nor repel one another, beyond their own images 5 to 10 Å away. Whether the solute would dissolve or precipitate isn't tested. A site is set aside if the boundary rebuilds around it and stays so without the solute. In the small cell one grain can slide about 1 Å towards a solute. Such sites are kept, and their number is rough. A solute with no preference comes out near −0.05 eV, since the sites that are counted can make several monolayers. The boundaries in Ti, hcp Co and Au include twins or other boundaries of low energy, since some that are more general rebuild in the potential. r²SCAN in the DFT code gives hcp Co a fault of −75 mJ/m², against a measured 27 (Korner 1983), and magnetises Pd, which is held nonmagnetic here. The causes are unchecked. A solute with spin starts from one state in each cell, and no lower one is sought. In test cells of non-magnetic metals, of which only Cu's had a grain boundary, other starts lowered none by more than 0.13 eV, except Co in Au (0.7 eV). At the twist boundaries of Ti and hcp Co, the k-mesh lacks some of the cell's symmetry along its long axis, which the DFT code may warn of. The effect wasn't measured.", "values": [{"property": "volume that one dissolved atom adds", "value": -1.562, "unit": "Å³"}, {"property": "free energy of segregation to the boundaries", "value": -0.924, "unit": "eV"}, {"property": "segregation energy at the deepest site that was calculated", "value": -1.27, "unit": "eV"}], "free_energy_of_segregation_eV_by_kelvin": {"400": -0.924, "500": -0.894, "600": -0.861, "700": -0.826, "800": -0.791, "900": -0.756}, "report": "Mo is bcc here, with a = 3.151 Å and a bulk modulus of 271 GPa.\nIn the grain, Os (in place of one Mo, 14 neighbours at 2.74–3.13 Å and the next at 4.45) changes the volume by -1.56 Å³, or -10% of one Mo atom's. The learned potential PET-OMat relaxed that cell, and r²SCAN relaxed it further.\nThe energy to move one Os from the grain to each site, without vibrations, so that a negative one attracts it. The learned potential PET-OMat picked and first relaxed these sites, and r²SCAN in the DFT code relaxed them further wherever its forces asked for that. A site's number names a place in that clean boundary, and is the same for every solute in this metal. Its count can take in other sites that are nearly alike.\n  Σ3(111) tilt, clean 2.05 J/m² at 0 K:\n    -1.04 eV, counted as 11.6 sites/nm² (in place of one Mo, 0.1 Å from site 1, with like sites only 2.45 Å apart, 11 neighbours at 2.46–2.98 Å and the next at 4.08)\n    -0.61 eV, counted as 5.8 sites/nm² (in place of one Mo, 0.0 Å from site 3, 14 neighbours at 2.72–3.30 Å and the next at 4.45)\n  Σ5(310) tilt, clean 1.83 J/m² at 0 K:\n    -0.58 eV, counted as 12.7 sites/nm² (in place of one Mo, 0.1 Å from site 2, with like sites only 2.54 Å apart, 13 neighbours at 2.53–3.44 Å and the next at 4.06)\n    -0.41 eV, counted as 12.7 sites/nm² (in place of one Mo, 0.1 Å from site 3, 13 neighbours at 2.65–3.16 Å and the next at 4.09)\n    -0.34 eV, counted as 6.4 sites/nm² (in place of one Mo, 0.1 Å from site 1, 14 neighbours at 2.60–3.34 Å and the next at 4.11)\n  Σ5(210) tilt, clean 2.24 J/m² at 0 K:\n    -1.27 eV, counted as 4.5 sites/nm² (in place of one Mo, 0.2 Å from site 1, 12 neighbours at 2.52–3.13 Å and the next at 4.18)\n    -1.00 eV, counted as 4.5 sites/nm² (in place of one Mo, 0.2 Å from site 4, 12 neighbours at 2.50–3.21 Å and the next at 3.79)\n    -0.99 eV, counted as 4.5 sites/nm² (in place of one Mo, 0.2 Å from site 3, 12 neighbours at 2.52–3.20 Å and the next at 3.78)\nTo the three boundaries together, at 400 K and a quarter of a monolayer, the free energy of segregation is -0.92 eV. It would be -1.01 without the vibrations and thermal expansion, which are the learned potential's, on the structures that it relaxed.\nThe isotherm gives every solute a lone atom's energy, even on neighbouring sites. If only every second one could fill where like sites are marked as close, and no site but those listed, the free energy would be -0.87 eV.", "cells": [{"cell": "clean grain", "k_mesh": [6, 6, 6], "energy_eV": -635852.1504372944, "stress_GPa": [[0.0661, 0.0, -0.0], [0.0, 0.0661, 0.0], [-0.0, 0.0, 0.0661]], "total_site_moment_bohr_magnetons": 0.0, "start_made_by": "the ideal lattice", "start_angstrom": {"symbols": ["Mo", "Mo", "Mo", "Mo", "Mo", "Mo", "Mo", "Mo", "Mo", "Mo", "Mo", "Mo", "Mo", "Mo", "Mo", "Mo", "Mo", "Mo", "Mo", "Mo", "Mo", "Mo", "Mo", "Mo", "Mo", "Mo", "Mo", "Mo", "Mo", "Mo", "Mo", "Mo", "Mo", "Mo", "Mo", "Mo", "Mo", "Mo", "Mo", "Mo", "Mo", "Mo", "Mo", "Mo", "Mo", "Mo", "Mo", "Mo", "Mo", "Mo", "Mo", "Mo", "Mo", "Mo", "Mo", "Mo", "Mo", "Mo", "Mo", "Mo", "Mo", "Mo", "Mo", "Mo", "Mo", "Mo", "Mo", "Mo", "Mo", "Mo", "Mo", "Mo", "Mo", "Mo", "Mo", "Mo", "Mo", "Mo", "Mo", "Mo", "Mo", "Mo", "Mo", "Mo", "Mo", "Mo", "Mo", "Mo", "Mo", "Mo", "Mo", "Mo", "Mo", "Mo", "Mo", "Mo", "Mo", "Mo", "Mo", "Mo", "Mo", "Mo", "Mo", "Mo", "Mo", "Mo", "Mo", "Mo", "Mo", "Mo", "Mo", "Mo", "Mo", "Mo", "Mo", "Mo", "Mo", "Mo", "Mo", "Mo", "Mo", "Mo", "Mo", "Mo", "Mo", "Mo", "Mo", "Mo"], "cell": [[12.6044, 0.0, 0.0], [0.0, 12.6044, 0.0], [0.0, 0.0, 12.6044]], "positions": [[0.0, 0.0, 0.0], [1.57555, 1.57555, 1.57555], [0.0, 0.0, 3.1511], [1.57555, 1.57555, 4.72665], [0.0, 0.0, 6.3022], [1.57555, 1.57555, 7.87775], [0.0, 0.0, 9.4533], [1.57555, 1.57555, 11.02885], [0.0, 3.1511, 0.0], [1.57555, 4.72665, 1.57555], [0.0, 3.1511, 3.1511], [1.57555, 4.72665, 4.72665], [0.0, 3.1511, 6.3022], [1.57555, 4.72665, 7.87775], [0.0, 3.1511, 9.4533], [1.57555, 4.72665, 11.02885], [0.0, 6.3022, 0.0], [1.57555, 7.87775, 1.57555], [0.0, 6.3022, 3.1511], [1.57555, 7.87775, 4.72665], [0.0, 6.3022, 6.3022], [1.57555, 7.87775, 7.87775], [0.0, 6.3022, 9.4533], [1.57555, 7.87775, 11.02885], [0.0, 9.4533, 0.0], [1.57555, 11.02885, 1.57555], [0.0, 9.4533, 3.1511], [1.57555, 11.02885, 4.72665], [0.0, 9.4533, 6.3022], [1.57555, 11.02885, 7.87775], [0.0, 9.4533, 9.4533], [1.57555, 11.02885, 11.02885], [3.1511, 0.0, 0.0], [4.72665, 1.57555, 1.57555], [3.1511, 0.0, 3.1511], [4.72665, 1.57555, 4.72665], [3.1511, 0.0, 6.3022], [4.72665, 1.57555, 7.87775], [3.1511, 0.0, 9.4533], [4.72665, 1.57555, 11.02885], [3.1511, 3.1511, 0.0], [4.72665, 4.72665, 1.57555], [3.1511, 3.1511, 3.1511], [4.72665, 4.72665, 4.72665], [3.1511, 3.1511, 6.3022], [4.72665, 4.72665, 7.87775], [3.1511, 3.1511, 9.4533], [4.72665, 4.72665, 11.02885], [3.1511, 6.3022, 0.0], [4.72665, 7.87775, 1.57555], [3.1511, 6.3022, 3.1511], [4.72665, 7.87775, 4.72665], [3.1511, 6.3022, 6.3022], [4.72665, 7.87775, 7.87775], [3.1511, 6.3022, 9.4533], [4.72665, 7.87775, 11.02885], [3.1511, 9.4533, 0.0], [4.72665, 11.02885, 1.57555], [3.1511, 9.4533, 3.1511], [4.72665, 11.02885, 4.72665], [3.1511, 9.4533, 6.3022], [4.72665, 11.02885, 7.87775], [3.1511, 9.4533, 9.4533], [4.72665, 11.02885, 11.02885], [6.3022, 0.0, 0.0], [7.87775, 1.57555, 1.57555], [6.3022, 0.0, 3.1511], [7.87775, 1.57555, 4.72665], [6.3022, 0.0, 6.3022], [7.87775, 1.57555, 7.87775], [6.3022, 0.0, 9.4533], [7.87775, 1.57555, 11.02885], [6.3022, 3.1511, 0.0], [7.87775, 4.72665, 1.57555], [6.3022, 3.1511, 3.1511], [7.87775, 4.72665, 4.72665], [6.3022, 3.1511, 6.3022], [7.87775, 4.72665, 7.87775], [6.3022, 3.1511, 9.4533], [7.87775, 4.72665, 11.02885], [6.3022, 6.3022, 0.0], [7.87775, 7.87775, 1.57555], [6.3022, 6.3022, 3.1511], [7.87775, 7.87775, 4.72665], [6.3022, 6.3022, 6.3022], [7.87775, 7.87775, 7.87775], [6.3022, 6.3022, 9.4533], [7.87775, 7.87775, 11.02885], [6.3022, 9.4533, 0.0], [7.87775, 11.02885, 1.57555], [6.3022, 9.4533, 3.1511], [7.87775, 11.02885, 4.72665], [6.3022, 9.4533, 6.3022], [7.87775, 11.02885, 7.87775], [6.3022, 9.4533, 9.4533], [7.87775, 11.02885, 11.02885], [9.4533, 0.0, 0.0], [11.02885, 1.57555, 1.57555], [9.4533, 0.0, 3.1511], [11.02885, 1.57555, 4.72665], [9.4533, 0.0, 6.3022], [11.02885, 1.57555, 7.87775], [9.4533, 0.0, 9.4533], [11.02885, 1.57555, 11.02885], [9.4533, 3.1511, 0.0], [11.02885, 4.72665, 1.57555], [9.4533, 3.1511, 3.1511], [11.02885, 4.72665, 4.72665], [9.4533, 3.1511, 6.3022], [11.02885, 4.72665, 7.87775], [9.4533, 3.1511, 9.4533], [11.02885, 4.72665, 11.02885], [9.4533, 6.3022, 0.0], [11.02885, 7.87775, 1.57555], [9.4533, 6.3022, 3.1511], [11.02885, 7.87775, 4.72665], [9.4533, 6.3022, 6.3022], [11.02885, 7.87775, 7.87775], [9.4533, 6.3022, 9.4533], [11.02885, 7.87775, 11.02885], [9.4533, 9.4533, 0.0], [11.02885, 11.02885, 1.57555], [9.4533, 9.4533, 3.1511], [11.02885, 11.02885, 4.72665], [9.4533, 9.4533, 6.3022], [11.02885, 11.02885, 7.87775], [9.4533, 9.4533, 9.4533], [11.02885, 11.02885, 11.02885]]}, "relaxed_by_dft_angstrom": {"symbols": ["Mo", "Mo", "Mo", "Mo", "Mo", "Mo", "Mo", "Mo", "Mo", "Mo", "Mo", "Mo", "Mo", "Mo", "Mo", "Mo", "Mo", "Mo", "Mo", "Mo", "Mo", "Mo", "Mo", "Mo", "Mo", "Mo", "Mo", "Mo", "Mo", "Mo", "Mo", "Mo", "Mo", "Mo", "Mo", "Mo", "Mo", "Mo", "Mo", "Mo", "Mo", "Mo", "Mo", "Mo", "Mo", "Mo", "Mo", "Mo", "Mo", "Mo", "Mo", "Mo", "Mo", "Mo", "Mo", "Mo", "Mo", "Mo", "Mo", "Mo", "Mo", "Mo", "Mo", "Mo", "Mo", "Mo", "Mo", "Mo", "Mo", "Mo", "Mo", "Mo", "Mo", "Mo", "Mo", "Mo", "Mo", "Mo", "Mo", "Mo", "Mo", "Mo", "Mo", "Mo", "Mo", "Mo", "Mo", "Mo", "Mo", "Mo", "Mo", "Mo", "Mo", "Mo", "Mo", "Mo", "Mo", "Mo", "Mo", "Mo", "Mo", "Mo", "Mo", "Mo", "Mo", "Mo", "Mo", "Mo", "Mo", "Mo", "Mo", "Mo", "Mo", "Mo", "Mo", "Mo", "Mo", "Mo", "Mo", "Mo", "Mo", "Mo", "Mo", "Mo", "Mo", "Mo", "Mo", "Mo"], "cell": [[12.6044, 0.0, 0.0], [0.0, 12.6044, 0.0], [0.0, 0.0, 12.6044]], "positions": [[0.0, 0.0, 0.0], [1.57555, 1.57555, 1.57555], [0.0, 0.0, 3.1511], [1.57555, 1.57555, 4.72665], [0.0, 0.0, 6.3022], [1.57555, 1.57555, 7.87775], [0.0, 0.0, 9.4533], [1.57555, 1.57555, 11.02885], [0.0, 3.1511, 0.0], [1.57555, 4.72665, 1.57555], [0.0, 3.1511, 3.1511], [1.57555, 4.72665, 4.72665], [0.0, 3.1511, 6.3022], [1.57555, 4.72665, 7.87775], [0.0, 3.1511, 9.4533], [1.57555, 4.72665, 11.02885], [0.0, 6.3022, 0.0], [1.57555, 7.87775, 1.57555], [0.0, 6.3022, 3.1511], [1.57555, 7.87775, 4.72665], [0.0, 6.3022, 6.3022], [1.57555, 7.87775, 7.87775], [0.0, 6.3022, 9.4533], [1.57555, 7.87775, 11.02885], [0.0, 9.4533, 0.0], [1.57555, 11.02885, 1.57555], [0.0, 9.4533, 3.1511], [1.57555, 11.02885, 4.72665], [0.0, 9.4533, 6.3022], [1.57555, 11.02885, 7.87775], [0.0, 9.4533, 9.4533], [1.57555, 11.02885, 11.02885], [3.1511, 0.0, 0.0], [4.72665, 1.57555, 1.57555], [3.1511, 0.0, 3.1511], [4.72665, 1.57555, 4.72665], [3.1511, 0.0, 6.3022], [4.72665, 1.57555, 7.87775], [3.1511, 0.0, 9.4533], [4.72665, 1.57555, 11.02885], [3.1511, 3.1511, 0.0], [4.72665, 4.72665, 1.57555], [3.1511, 3.1511, 3.1511], [4.72665, 4.72665, 4.72665], [3.1511, 3.1511, 6.3022], [4.72665, 4.72665, 7.87775], [3.1511, 3.1511, 9.4533], [4.72665, 4.72665, 11.02885], [3.1511, 6.3022, 0.0], [4.72665, 7.87775, 1.57555], [3.1511, 6.3022, 3.1511], [4.72665, 7.87775, 4.72665], [3.1511, 6.3022, 6.3022], [4.72665, 7.87775, 7.87775], [3.1511, 6.3022, 9.4533], [4.72665, 7.87775, 11.02885], [3.1511, 9.4533, 0.0], [4.72665, 11.02885, 1.57555], [3.1511, 9.4533, 3.1511], [4.72665, 11.02885, 4.72665], [3.1511, 9.4533, 6.3022], [4.72665, 11.02885, 7.87775], [3.1511, 9.4533, 9.4533], [4.72665, 11.02885, 11.02885], [6.3022, 0.0, 0.0], [7.87775, 1.57555, 1.57555], [6.3022, 0.0, 3.1511], [7.87775, 1.57555, 4.72665], [6.3022, 0.0, 6.3022], [7.87775, 1.57555, 7.87775], [6.3022, 0.0, 9.4533], [7.87775, 1.57555, 11.02885], [6.3022, 3.1511, 0.0], [7.87775, 4.72665, 1.57555], [6.3022, 3.1511, 3.1511], [7.87775, 4.72665, 4.72665], [6.3022, 3.1511, 6.3022], [7.87775, 4.72665, 7.87775], [6.3022, 3.1511, 9.4533], [7.87775, 4.72665, 11.02885], [6.3022, 6.3022, 0.0], [7.87775, 7.87775, 1.57555], [6.3022, 6.3022, 3.1511], [7.87775, 7.87775, 4.72665], [6.3022, 6.3022, 6.3022], [7.87775, 7.87775, 7.87775], [6.3022, 6.3022, 9.4533], [7.87775, 7.87775, 11.02885], [6.3022, 9.4533, 0.0], [7.87775, 11.02885, 1.57555], [6.3022, 9.4533, 3.1511], [7.87775, 11.02885, 4.72665], [6.3022, 9.4533, 6.3022], [7.87775, 11.02885, 7.87775], [6.3022, 9.4533, 9.4533], [7.87775, 11.02885, 11.02885], [9.4533, 0.0, 0.0], [11.02885, 1.57555, 1.57555], [9.4533, 0.0, 3.1511], [11.02885, 1.57555, 4.72665], [9.4533, 0.0, 6.3022], [11.02885, 1.57555, 7.87775], [9.4533, 0.0, 9.4533], [11.02885, 1.57555, 11.02885], [9.4533, 3.1511, 0.0], [11.02885, 4.72665, 1.57555], [9.4533, 3.1511, 3.1511], [11.02885, 4.72665, 4.72665], [9.4533, 3.1511, 6.3022], [11.02885, 4.72665, 7.87775], [9.4533, 3.1511, 9.4533], [11.02885, 4.72665, 11.02885], [9.4533, 6.3022, 0.0], [11.02885, 7.87775, 1.57555], [9.4533, 6.3022, 3.1511], [11.02885, 7.87775, 4.72665], [9.4533, 6.3022, 6.3022], [11.02885, 7.87775, 7.87775], [9.4533, 6.3022, 9.4533], [11.02885, 7.87775, 11.02885], [9.4533, 9.4533, 0.0], [11.02885, 11.02885, 1.57555], [9.4533, 9.4533, 3.1511], [11.02885, 11.02885, 4.72665], [9.4533, 9.4533, 6.3022], [11.02885, 11.02885, 7.87775], [9.4533, 9.4533, 9.4533], [11.02885, 11.02885, 11.02885]]}}, {"cell": "grain with one Os", "site": "in place of one Mo, 14 neighbours at 2.74–3.13 Å and the next at 4.45", "energy_from_the_grain_eV": 0.0, "k_mesh": [6, 6, 6], "energy_eV": -642281.6955767181, "stress_GPa": [[0.2773, -0.0, -0.0], [-0.0, 0.2773, -0.0], [-0.0, -0.0, 0.2773]], "total_site_moment_bohr_magnetons": 0.0, "start_made_by": "relaxation in the learned potential PET-OMat", "start_angstrom": {"symbols": ["Os", "Mo", "Mo", "Mo", "Mo", "Mo", "Mo", "Mo", "Mo", "Mo", "Mo", "Mo", "Mo", "Mo", "Mo", "Mo", "Mo", "Mo", "Mo", "Mo", "Mo", "Mo", "Mo", "Mo", "Mo", "Mo", "Mo", "Mo", "Mo", "Mo", "Mo", "Mo", "Mo", "Mo", "Mo", "Mo", "Mo", "Mo", "Mo", "Mo", "Mo", "Mo", "Mo", "Mo", "Mo", "Mo", "Mo", "Mo", "Mo", "Mo", "Mo", "Mo", "Mo", "Mo", "Mo", "Mo", "Mo", "Mo", "Mo", "Mo", "Mo", "Mo", "Mo", "Mo", "Mo", "Mo", "Mo", "Mo", "Mo", "Mo", "Mo", "Mo", "Mo", "Mo", "Mo", "Mo", "Mo", "Mo", "Mo", "Mo", "Mo", "Mo", "Mo", "Mo", "Mo", "Mo", "Mo", "Mo", "Mo", "Mo", "Mo", "Mo", "Mo", "Mo", "Mo", "Mo", "Mo", "Mo", "Mo", "Mo", "Mo", "Mo", "Mo", "Mo", "Mo", "Mo", "Mo", "Mo", "Mo", "Mo", "Mo", "Mo", "Mo", "Mo", "Mo", "Mo", "Mo", "Mo", "Mo", "Mo", "Mo", "Mo", "Mo", "Mo", "Mo", "Mo", "Mo", "Mo"], "cell": [[12.6044, 0.0, 0.0], [0.0, 12.6044, 0.0], [0.0, 0.0, 12.6044]], "positions": [[0.000457, 0.001355, 0.004553], [1.584226, 1.585124, 1.588322], [0.000457, 0.001355, 3.133706], [1.574779, 1.575677, 4.729142], [0.000457, 0.001355, 6.306753], [1.574779, 1.575677, 7.884364], [0.000457, 0.001355, 9.479799], [1.584226, 1.585124, 11.025184], [0.000457, 3.130509, 0.004553], [1.574779, 4.725944, 1.578874], [0.000457, 3.149342, 3.152539], [1.575602, 4.727724, 4.730921], [0.000457, 3.150679, 6.306753], [1.575602, 4.727724, 7.882585], [0.000457, 3.149342, 9.460966], [1.574779, 4.725944, 11.034631], [0.000457, 6.303555, 0.004553], [1.574779, 7.881167, 1.578874], [0.000457, 6.303555, 3.153876], [1.575602, 7.879387, 4.730921], [0.000457, 6.303555, 6.306753], [1.575602, 7.879387, 7.882585], [0.000457, 6.303555, 9.459629], [1.574779, 7.881167, 11.034631], [0.000457, 9.476602, 0.004553], [1.584226, 11.021986, 1.588322], [0.000457, 9.457769, 3.152539], [1.574779, 11.031434, 4.729142], [0.000457, 9.456432, 6.306753], [1.574779, 11.031434, 7.884364], [0.000457, 9.457769, 9.460966], [1.584226, 11.021986, 11.025184], [3.129611, 0.001355, 0.004553], [4.725046, 1.575677, 1.578874], [3.148444, 0.001355, 3.152539], [4.726825, 1.5765, 4.730921], [3.149781, 0.001355, 6.306753], [4.726825, 1.5765, 7.882585], [3.148444, 0.001355, 9.460966], [4.725046, 1.575677, 11.034631], [3.148444, 3.149342, 0.004553], [4.726825, 4.727724, 1.579697], [3.155743, 3.156641, 3.159839], [4.726762, 4.72766, 4.730858], [3.151403, 3.152301, 6.306753], [4.726762, 4.72766, 7.882648], [3.155743, 3.156641, 9.453667], [4.726825, 4.727724, 11.033808], [3.149781, 6.303555, 0.004553], [4.726825, 7.879387, 1.579697], [3.151403, 6.303555, 3.155498], [4.726762, 7.87945, 4.730858], [3.15189, 6.303555, 6.306753], [4.726762, 7.87945, 7.882648], [3.151403, 6.303555, 9.458007], [4.726825, 7.879387, 11.033808], [3.148444, 9.457769, 0.004553], [4.725046, 11.031434, 1.578874], [3.155743, 9.450469, 3.159839], [4.726825, 11.030611, 4.730921], [3.151403, 9.45481, 6.306753], [4.726825, 11.030611, 7.882585], [3.155743, 9.450469, 9.453667], [4.725046, 11.031434, 11.034631], [6.302657, 0.001355, 0.004553], [7.880268, 1.575677, 1.578874], [6.302657, 0.001355, 3.153876], [7.878489, 1.5765, 4.730921], [6.302657, 0.001355, 6.306753], [7.878489, 1.5765, 7.882585], [6.302657, 0.001355, 9.459629], [7.880268, 1.575677, 11.034631], [6.302657, 3.150679, 0.004553], [7.878489, 4.727724, 1.579697], [6.302657, 3.152301, 3.155498], [7.878552, 4.72766, 4.730858], [6.302657, 3.152788, 6.306753], [7.878552, 4.72766, 7.882648], [6.302657, 3.152301, 9.458007], [7.878489, 4.727724, 11.033808], [6.302657, 6.303555, 0.004553], [7.878489, 7.879387, 1.579697], [6.302657, 6.303555, 3.155986], [7.878552, 7.87945, 4.730858], [6.302657, 6.303555, 6.306753], [7.878552, 7.87945, 7.882648], [6.302657, 6.303555, 9.45752], [7.878489, 7.879387, 11.033808], [6.302657, 9.456432, 0.004553], [7.880268, 11.031434, 1.578874], [6.302657, 9.45481, 3.155498], [7.878489, 11.030611, 4.730921], [6.302657, 9.454323, 6.306753], [7.878489, 11.030611, 7.882585], [6.302657, 9.45481, 9.458007], [7.880268, 11.031434, 11.034631], [9.475704, 0.001355, 0.004553], [11.021088, 1.585124, 1.588322], [9.456871, 0.001355, 3.152539], [11.030536, 1.575677, 4.729142], [9.455534, 0.001355, 6.306753], [11.030536, 1.575677, 7.884364], [9.456871, 0.001355, 9.460966], [11.021088, 1.585124, 11.025184], [9.456871, 3.149342, 0.004553], [11.030536, 4.725944, 1.578874], [9.449571, 3.156641, 3.159839], [11.029713, 4.727724, 4.730921], [9.453912, 3.152301, 6.306753], [11.029713, 4.727724, 7.882585], [9.449571, 3.156641, 9.453667], [11.030536, 4.725944, 11.034631], [9.455534, 6.303555, 0.004553], [11.030536, 7.881167, 1.578874], [9.453912, 6.303555, 3.155498], [11.029713, 7.879387, 4.730921], [9.453424, 6.303555, 6.306753], [11.029713, 7.879387, 7.882585], [9.453912, 6.303555, 9.458007], [11.030536, 7.881167, 11.034631], [9.456871, 9.457769, 0.004553], [11.021088, 11.021986, 1.588322], [9.449571, 9.450469, 3.159839], [11.030536, 11.031434, 4.729142], [9.453912, 9.45481, 6.306753], [11.030536, 11.031434, 7.884364], [9.449571, 9.450469, 9.453667], [11.021088, 11.021986, 11.025184]]}, "relaxed_by_dft_angstrom": {"symbols": ["Os", "Mo", "Mo", "Mo", "Mo", "Mo", "Mo", "Mo", "Mo", "Mo", "Mo", "Mo", "Mo", "Mo", "Mo", "Mo", "Mo", "Mo", "Mo", "Mo", "Mo", "Mo", "Mo", "Mo", "Mo", "Mo", "Mo", "Mo", "Mo", "Mo", "Mo", "Mo", "Mo", "Mo", "Mo", "Mo", "Mo", "Mo", "Mo", "Mo", "Mo", "Mo", "Mo", "Mo", "Mo", "Mo", "Mo", "Mo", "Mo", "Mo", "Mo", "Mo", "Mo", "Mo", "Mo", "Mo", "Mo", "Mo", "Mo", "Mo", "Mo", "Mo", "Mo", "Mo", "Mo", "Mo", "Mo", "Mo", "Mo", "Mo", "Mo", "Mo", "Mo", "Mo", "Mo", "Mo", "Mo", "Mo", "Mo", "Mo", "Mo", "Mo", "Mo", "Mo", "Mo", "Mo", "Mo", "Mo", "Mo", "Mo", "Mo", "Mo", "Mo", "Mo", "Mo", "Mo", "Mo", "Mo", "Mo", "Mo", "Mo", "Mo", "Mo", "Mo", "Mo", "Mo", "Mo", "Mo", "Mo", "Mo", "Mo", "Mo", "Mo", "Mo", "Mo", "Mo", "Mo", "Mo", "Mo", "Mo", "Mo", "Mo", "Mo", "Mo", "Mo", "Mo", "Mo", "Mo"], "cell": [[12.6044, 0.0, 0.0], [0.0, 12.6044, 0.0], [0.0, 0.0, 12.6044]], "positions": [[0.000457, 0.001355, 0.004553], [1.581405, 1.582303, 1.585501], [0.000457, 0.001355, 3.132624], [1.575803, 1.576701, 4.729539], [0.000457, 0.001355, 6.306753], [1.575803, 1.576701, 7.883967], [0.000457, 0.001355, 9.480881], [1.581405, 1.582303, 11.028005], [0.000457, 3.129427, 0.004553], [1.575803, 4.726341, 1.579898], [0.000457, 3.149702, 3.1529], [1.575191, 4.727853, 4.731051], [0.000457, 3.151613, 6.306753], [1.575191, 4.727853, 7.882455], [0.000457, 3.149702, 9.460606], [1.575803, 4.726341, 11.033607], [0.000457, 6.303555, 0.004553], [1.575803, 7.880769, 1.579898], [0.000457, 6.303555, 3.15481], [1.575191, 7.879257, 4.731051], [0.000457, 6.303555, 6.306753], [1.575191, 7.879257, 7.882455], [0.000457, 6.303555, 9.458696], [1.575803, 7.880769, 11.033607], [0.000457, 9.477684, 0.004553], [1.581405, 11.024807, 1.585501], [0.000457, 9.457408, 3.1529], [1.575803, 11.03041, 4.729539], [0.000457, 9.455498, 6.306753], [1.575803, 11.03041, 7.883967], [0.000457, 9.457408, 9.460606], [1.581405, 11.024807, 11.028005], [3.128529, 0.001355, 0.004553], [4.725443, 1.576701, 1.579898], [3.148804, 0.001355, 3.1529], [4.726955, 1.576089, 4.731051], [3.150714, 0.001355, 6.306753], [4.726955, 1.576089, 7.882455], [3.148804, 0.001355, 9.460606], [4.725443, 1.576701, 11.033607], [3.148804, 3.149702, 0.004553], [4.726955, 4.727853, 1.579286], [3.154571, 3.155469, 3.158666], [4.725893, 4.726791, 4.729988], [3.151282, 3.15218, 6.306753], [4.725893, 4.726791, 7.883517], [3.154571, 3.155469, 9.454839], [4.726955, 4.727853, 11.034219], [3.150714, 6.303555, 0.004553], [4.726955, 7.879257, 1.579286], [3.151282, 6.303555, 3.155378], [4.725893, 7.88032, 4.729988], [3.152146, 6.303555, 6.306753], [4.725893, 7.88032, 7.883517], [3.151282, 6.303555, 9.458128], [4.726955, 7.879257, 11.034219], [3.148804, 9.457408, 0.004553], [4.725443, 11.03041, 1.579898], [3.154571, 9.451642, 3.158666], [4.726955, 11.031022, 4.731051], [3.151282, 9.45493, 6.306753], [4.726955, 11.031022, 7.882455], [3.154571, 9.451642, 9.454839], [4.725443, 11.03041, 11.033607], [6.302657, 0.001355, 0.004553], [7.879871, 1.576701, 1.579898], [6.302657, 0.001355, 3.15481], [7.878359, 1.576089, 4.731051], [6.302657, 0.001355, 6.306753], [7.878359, 1.576089, 7.882455], [6.302657, 0.001355, 9.458696], [7.879871, 1.576701, 11.033607], [6.302657, 3.151613, 0.004553], [7.878359, 4.727853, 1.579286], [6.302657, 3.15218, 3.155378], [7.879422, 4.726791, 4.729988], [6.302657, 3.153044, 6.306753], [7.879422, 4.726791, 7.883517], [6.302657, 3.15218, 9.458128], [7.878359, 4.727853, 11.034219], [6.302657, 6.303555, 0.004553], [7.878359, 7.879257, 1.579286], [6.302657, 6.303555, 3.156242], [7.879422, 7.88032, 4.729988], [6.302657, 6.303555, 6.306753], [7.879422, 7.88032, 7.883517], [6.302657, 6.303555, 9.457264], [7.878359, 7.879257, 11.034219], [6.302657, 9.455498, 0.004553], [7.879871, 11.03041, 1.579898], [6.302657, 9.45493, 3.155378], [7.878359, 11.031022, 4.731051], [6.302657, 9.454066, 6.306753], [7.878359, 11.031022, 7.882455], [6.302657, 9.45493, 9.458128], [7.879871, 11.03041, 11.033607], [9.476786, 0.001355, 0.004553], [11.023909, 1.582303, 1.585501], [9.45651, 0.001355, 3.1529], [11.029512, 1.576701, 4.729539], [9.4546, 0.001355, 6.306753], [11.029512, 1.576701, 7.883967], [9.45651, 0.001355, 9.460606], [11.023909, 1.582303, 11.028005], [9.45651, 3.149702, 0.004553], [11.029512, 4.726341, 1.579898], [9.450744, 3.155469, 3.158666], [11.030124, 4.727853, 4.731051], [9.454032, 3.15218, 6.306753], [11.030124, 4.727853, 7.882455], [9.450744, 3.155469, 9.454839], [11.029512, 4.726341, 11.033607], [9.4546, 6.303555, 0.004553], [11.029512, 7.880769, 1.579898], [9.454032, 6.303555, 3.155378], [11.030124, 7.879257, 4.731051], [9.453168, 6.303555, 6.306753], [11.030124, 7.879257, 7.882455], [9.454032, 6.303555, 9.458128], [11.029512, 7.880769, 11.033607], [9.45651, 9.457408, 0.004553], [11.023909, 11.024807, 1.585501], [9.450744, 9.451642, 3.158666], [11.029512, 11.03041, 4.729539], [9.454032, 9.45493, 6.306753], [11.029512, 11.03041, 7.883967], [9.450744, 9.451642, 9.454839], [11.023909, 11.024807, 11.028005]]}}, {"cell": "clean Σ3(111) tilt boundary", "k_mesh": [5, 5, 2], "energy_eV": -476871.49597638065, "stress_GPa": [[2.1327, -0.0106, -0.0031], [-0.0106, 2.119, -0.0477], [-0.0031, -0.0477, 0.9486]], "total_site_moment_bohr_magnetons": 0.0, "start_made_by": "relaxation in the learned potential PET-OMat", "start_angstrom": {"symbols": ["Mo", "Mo", "Mo", "Mo", "Mo", "Mo", "Mo", "Mo", "Mo", "Mo", "Mo", "Mo", "Mo", "Mo", "Mo", "Mo", "Mo", "Mo", "Mo", "Mo", "Mo", "Mo", "Mo", "Mo", "Mo", "Mo", "Mo", "Mo", "Mo", "Mo", "Mo", "Mo", "Mo", "Mo", "Mo", "Mo", "Mo", "Mo", "Mo", "Mo", "Mo", "Mo", "Mo", "Mo", "Mo", "Mo", "Mo", "Mo", "Mo", "Mo", "Mo", "Mo", "Mo", "Mo", "Mo", "Mo", "Mo", "Mo", "Mo", "Mo", "Mo", "Mo", "Mo", "Mo", "Mo", "Mo", "Mo", "Mo", "Mo", "Mo", "Mo", "Mo", "Mo", "Mo", "Mo", "Mo", "Mo", "Mo", "Mo", "Mo", "Mo", "Mo", "Mo", "Mo", "Mo", "Mo", "Mo", "Mo", "Mo", "Mo", "Mo", "Mo", "Mo", "Mo", "Mo", "Mo"], "cell": [[8.912657, 0.0, 0.0], [4.456328, 7.718587, 0.0], [-1.931076, 0.771859, 22.430559]], "positions": [[-0.902626, 1.562331, 17.290466], [1.399694, 2.72393, 18.512611], [3.628939, 4.012371, 19.229863], [-0.82497, 1.433999, 20.139424], [1.400977, 2.724007, 21.103054], [3.631038, 4.007791, 21.969558], [1.105023, 0.664023, 0.485486], [3.335085, 1.947806, 1.35199], [5.561031, 3.237814, 2.315621], [1.107122, 0.659443, 3.225182], [3.336367, 1.947883, 3.942433], [5.638687, 3.109482, 5.164578], [1.254547, 2.976905, 16.066221], [5.712955, 8.122096, 15.34456], [3.481143, 1.694458, 14.435229], [1.254851, 2.977047, 13.47698], [5.709964, 8.125701, 12.613772], [3.482292, 1.692371, 11.679407], [1.25377, 2.979443, 10.775637], [1.254262, 0.405406, 9.841272], [3.48121, 1.694767, 8.978065], [1.254918, 2.977355, 8.019815], [1.25127, 0.409011, 7.110484], [3.481514, 1.694908, 6.388823], [1.325538, 5.421625, 17.290466], [3.627858, 6.583223, 18.512611], [5.857103, 7.871664, 19.229863], [1.403195, 5.293293, 20.139424], [3.629141, 6.5833, 21.103054], [5.859202, 7.867084, 21.969558], [3.333187, 4.523316, 0.485486], [5.563249, 5.8071, 1.35199], [7.789195, 7.097108, 2.315621], [3.335286, 4.518736, 3.225182], [5.564531, 5.807177, 3.942433], [7.866851, 6.968776, 5.164578], [3.482712, 6.836199, 16.066221], [3.484791, 4.262803, 15.34456], [5.709307, 5.553752, 14.435229], [3.483015, 6.83634, 13.47698], [3.4818, 4.266408, 12.613772], [5.710456, 5.551664, 11.679407], [3.481934, 6.838736, 10.775637], [3.482426, 4.264699, 9.841272], [5.709375, 5.55406, 8.978065], [3.483082, 6.836649, 8.019815], [3.479435, 4.268304, 7.110484], [5.709678, 5.554202, 6.388823], [3.553702, 1.562331, 17.290466], [5.856023, 2.72393, 18.512611], [8.085267, 4.012371, 19.229863], [3.631359, 1.433999, 20.139424], [5.857305, 2.724007, 21.103054], [8.087367, 4.007791, 21.969558], [5.561351, 0.664023, 0.485486], [7.791413, 1.947806, 1.35199], [10.017359, 3.237814, 2.315621], [5.56345, 0.659443, 3.225182], [7.792695, 1.947883, 3.942433], [10.095016, 3.109482, 5.164578], [5.710876, 2.976905, 16.066221], [10.169283, 8.122096, 15.34456], [7.937472, 1.694458, 14.435229], [5.711179, 2.977047, 13.47698], [10.166292, 8.125701, 12.613772], [7.93862, 1.692371, 11.679407], [5.710098, 2.979443, 10.775637], [5.71059, 0.405406, 9.841272], [7.937539, 1.694767, 8.978065], [5.711246, 2.977355, 8.019815], [5.707599, 0.409011, 7.110484], [7.937842, 1.694908, 6.388823], [5.781867, 5.421625, 17.290466], [8.084187, 6.583223, 18.512611], [10.313432, 7.871664, 19.229863], [5.859523, 5.293293, 20.139424], [8.085469, 6.5833, 21.103054], [10.315531, 7.867084, 21.969558], [7.789516, 4.523316, 0.485486], [10.019577, 5.8071, 1.35199], [12.245523, 7.097108, 2.315621], [7.791615, 4.518736, 3.225182], [10.020859, 5.807177, 3.942433], [12.32318, 6.968776, 5.164578], [7.93904, 6.836199, 16.066221], [7.941119, 4.262803, 15.34456], [10.165636, 5.553752, 14.435229], [7.939343, 6.83634, 13.47698], [7.938128, 4.266408, 12.613772], [10.166784, 5.551664, 11.679407], [7.938262, 6.838736, 10.775637], [7.938754, 4.264699, 9.841272], [10.165703, 5.55406, 8.978065], [7.93941, 6.836649, 8.019815], [7.935763, 4.268304, 7.110484], [10.166006, 5.554202, 6.388823]]}, "relaxed_by_dft_angstrom": {"symbols": ["Mo", "Mo", "Mo", "Mo", "Mo", "Mo", "Mo", "Mo", "Mo", "Mo", "Mo", "Mo", "Mo", "Mo", "Mo", "Mo", "Mo", "Mo", "Mo", "Mo", "Mo", "Mo", "Mo", "Mo", "Mo", "Mo", "Mo", "Mo", "Mo", "Mo", "Mo", "Mo", "Mo", "Mo", "Mo", "Mo", "Mo", "Mo", "Mo", "Mo", "Mo", "Mo", "Mo", "Mo", "Mo", "Mo", "Mo", "Mo", "Mo", "Mo", "Mo", "Mo", "Mo", "Mo", "Mo", "Mo", "Mo", "Mo", "Mo", "Mo", "Mo", "Mo", "Mo", "Mo", "Mo", "Mo", "Mo", "Mo", "Mo", "Mo", "Mo", "Mo", "Mo", "Mo", "Mo", "Mo", "Mo", "Mo", "Mo", "Mo", "Mo", "Mo", "Mo", "Mo", "Mo", "Mo", "Mo", "Mo", "Mo", "Mo", "Mo", "Mo", "Mo", "Mo", "Mo", "Mo"], "cell": [[8.912657, 0.0, 0.0], [4.456328, 7.718587, 0.0], [-1.931076, 0.771859, 22.430559]], "positions": [[-0.900266, 1.562659, 17.299248], [1.403379, 2.722577, 18.505559], [3.626514, 4.017454, 19.21225], [-0.82319, 1.432791, 20.157596], [1.39836, 2.728034, 21.085466], [3.630454, 4.008203, 21.99138], [1.105607, 0.66361, 0.463664], [3.337702, 1.943779, 1.369579], [5.559251, 3.239023, 2.297448], [1.109548, 0.654359, 3.242795], [3.332682, 1.949237, 3.949485], [5.636327, 3.109155, 5.155797], [1.253321, 2.978602, 16.075356], [5.714002, 8.118224, 15.353528], [3.479322, 1.69687, 14.428457], [1.25583, 2.973703, 13.498294], [5.709014, 8.126909, 12.601157], [3.481327, 1.693572, 11.690782], [1.254734, 2.978241, 10.764262], [1.255211, 0.404198, 9.853887], [3.480231, 1.69811, 8.95675], [1.256739, 2.974943, 8.026587], [1.250223, 0.412883, 7.101516], [3.48274, 1.693211, 6.379689], [1.327898, 5.421952, 17.299248], [3.631543, 6.58187, 18.505559], [5.854678, 7.876748, 19.21225], [1.404974, 5.292084, 20.157596], [3.626524, 6.587328, 21.085466], [5.858618, 7.867497, 21.99138], [3.333771, 4.522904, 0.463664], [5.565866, 5.803073, 1.369579], [7.787415, 7.098316, 2.297448], [3.337712, 4.513653, 3.242795], [5.560846, 5.80853, 3.949485], [7.864491, 6.968448, 5.155797], [3.481485, 6.837896, 16.075356], [3.485838, 4.258931, 15.353528], [5.707486, 5.556164, 14.428457], [3.483994, 6.832996, 13.498294], [3.48085, 4.267615, 12.601157], [5.709491, 5.552866, 11.690782], [3.482898, 6.837535, 10.764262], [3.483375, 4.263492, 9.853887], [5.708395, 5.557404, 8.95675], [3.484903, 6.834237, 8.026587], [3.478387, 4.272176, 7.101516], [5.710904, 5.552505, 6.379689], [3.556062, 1.562659, 17.299248], [5.859707, 2.722577, 18.505559], [8.082842, 4.017454, 19.21225], [3.633139, 1.432791, 20.157596], [5.854688, 2.728034, 21.085466], [8.086783, 4.008203, 21.99138], [5.561936, 0.66361, 0.463664], [7.79403, 1.943779, 1.369579], [10.01558, 3.239023, 2.297448], [5.565876, 0.654359, 3.242795], [7.789011, 1.949237, 3.949485], [10.092656, 3.109155, 5.155797], [5.70965, 2.978602, 16.075356], [10.17033, 8.118224, 15.353528], [7.935651, 1.69687, 14.428457], [5.712159, 2.973703, 13.498294], [10.165342, 8.126909, 12.601157], [7.937656, 1.693572, 11.690782], [5.711063, 2.978241, 10.764262], [5.71154, 0.404198, 9.853887], [7.936559, 1.69811, 8.95675], [5.713068, 2.974943, 8.026587], [5.706552, 0.412883, 7.101516], [7.939069, 1.693211, 6.379689], [5.784226, 5.421952, 17.299248], [8.087871, 6.58187, 18.505559], [10.311006, 7.876748, 19.21225], [5.861303, 5.292084, 20.157596], [8.082852, 6.587328, 21.085466], [10.314947, 7.867497, 21.99138], [7.7901, 4.522904, 0.463664], [10.022194, 5.803073, 1.369579], [12.243744, 7.098316, 2.297448], [7.79404, 4.513653, 3.242795], [10.017175, 5.80853, 3.949485], [12.32082, 6.968448, 5.155797], [7.937814, 6.837896, 16.075356], [7.942166, 4.258931, 15.353528], [10.163815, 5.556164, 14.428457], [7.940323, 6.832996, 13.498294], [7.937178, 4.267615, 12.601157], [10.16582, 5.552866, 11.690782], [7.939227, 6.837535, 10.764262], [7.939704, 4.263492, 9.853887], [10.164723, 5.557404, 8.95675], [7.941232, 6.834237, 8.026587], [7.934716, 4.272176, 7.101516], [10.167233, 5.552505, 6.379689]]}}, {"cell": "Σ3(111) tilt boundary with one Os", "site": "in place of one Mo, 0.1 Å from site 1, with like sites only 2.45 Å apart, 11 neighbours at 2.46–2.98 Å and the next at 4.08", "energy_from_the_grain_eV": -1.037, "k_mesh": [5, 5, 2], "energy_eV": -483302.0786092052, "stress_GPa": [[2.4813, -0.0113, 0.0981], [-0.0113, 2.4653, -0.2099], [0.0981, -0.2099, 1.133]], "total_site_moment_bohr_magnetons": 0.0, "start_made_by": "relaxation in the learned potential PET-OMat", "start_angstrom": {"symbols": ["Mo", "Mo", "Mo", "Mo", "Mo", "Mo", "Mo", "Mo", "Mo", "Mo", "Mo", "Mo", "Mo", "Mo", "Mo", "Mo", "Mo", "Mo", "Mo", "Mo", "Mo", "Mo", "Mo", "Mo", "Mo", "Mo", "Mo", "Mo", "Mo", "Mo", "Mo", "Mo", "Mo", "Mo", "Mo", "Mo", "Mo", "Mo", "Mo", "Mo", "Mo", "Mo", "Mo", "Mo", "Mo", "Mo", "Mo", "Mo", "Mo", "Mo", "Mo", "Mo", "Mo", "Mo", "Mo", "Mo", "Mo", "Mo", "Mo", "Mo", "Mo", "Mo", "Mo", "Mo", "Mo", "Mo", "Mo", "Mo", "Mo", "Mo", "Mo", "Mo", "Mo", "Mo", "Mo", "Mo", "Mo", "Mo", "Mo", "Mo", "Mo", "Mo", "Os", "Mo", "Mo", "Mo", "Mo", "Mo", "Mo", "Mo", "Mo", "Mo", "Mo", "Mo", "Mo", "Mo"], "cell": [[8.912657, 0.0, 0.0], [4.456328, 7.718587, 0.0], [-1.931076, 0.771859, 22.430559]], "positions": [[-0.89868, 1.563802, 17.305088], [1.409693, 2.713688, 18.511818], [3.632589, 4.008076, 19.21848], [-0.816711, 1.421733, 20.16541], [1.403744, 2.716383, 21.096667], [3.637452, 3.995945, 21.997024], [1.112502, 0.650608, 0.483031], [3.352293, 1.934815, 1.388725], [5.566553, 3.227657, 2.289275], [1.116532, 0.642096, 3.253557], [3.339872, 1.938437, 3.957842], [5.636476, 3.111366, 5.165221], [1.250262, 2.992869, 16.082428], [5.711494, 8.133439, 15.357728], [3.47643, 1.713135, 14.433638], [1.252901, 2.991095, 13.501518], [5.705637, 8.143322, 12.605912], [3.477183, 1.710501, 11.695551], [1.250834, 2.99717, 10.766964], [1.250373, 0.423493, 9.854927], [3.475009, 1.719126, 8.963341], [1.252665, 3.008134, 8.019263], [1.246332, 0.431775, 7.118967], [3.478002, 1.703534, 6.389647], [1.330368, 5.422841, 17.303508], [3.637072, 6.572114, 18.511771], [5.858222, 7.868908, 19.215879], [1.411107, 5.2812, 20.162932], [3.632737, 6.577407, 21.096414], [5.861364, 7.858008, 22.001022], [3.337567, 4.512576, 0.470588], [5.573446, 5.783667, 1.38768], [7.809047, 7.077121, 2.3178], [3.35189, 4.499127, 3.271096], [5.567145, 5.799142, 3.958304], [7.867185, 6.968926, 5.175985], [3.479206, 6.852962, 16.082298], [3.48405, 4.273497, 15.359891], [5.704228, 5.571186, 14.433551], [3.479791, 6.847754, 13.501855], [3.476861, 4.284414, 12.604617], [5.705557, 5.570044, 11.695018], [3.478185, 6.854167, 10.767308], [3.477376, 4.28198, 9.855833], [5.702624, 5.573783, 8.96226], [3.470838, 6.845635, 8.02523], [3.460166, 4.297984, 7.098841], [5.709502, 5.574187, 6.390484], [3.557605, 1.564383, 17.304406], [5.86448, 2.713722, 18.512378], [8.088824, 4.005477, 19.216027], [3.639358, 1.422115, 20.163884], [5.861504, 2.716428, 21.097084], [8.093545, 3.989475, 22.00031], [5.568846, 0.646312, 0.472791], [7.792429, 1.935882, 1.389953], [10.022176, 3.241426, 2.315075], [5.570846, 0.635589, 3.281371], [7.792145, 1.940048, 3.957855], [10.092302, 3.107044, 5.164851], [5.707288, 2.993094, 16.082879], [10.168936, 8.133188, 15.35924], [7.93266, 1.712501, 14.433812], [5.708915, 2.989681, 13.503203], [10.162007, 8.142489, 12.605797], [7.934277, 1.710222, 11.696193], [5.706802, 2.996023, 10.770607], [5.707785, 0.421584, 9.859236], [7.933, 1.717522, 8.964332], [5.707538, 2.995276, 8.033203], [5.703915, 0.428087, 7.125605], [7.935116, 1.70612, 6.38956], [5.785265, 5.423015, 17.304098], [8.093323, 6.572522, 18.506902], [10.319353, 7.868783, 19.216089], [5.867588, 5.281263, 20.163422], [8.088919, 6.576559, 21.072913], [10.326655, 7.858485, 22.000552], [7.800979, 4.512816, 0.471379], [10.029973, 5.789075, 1.313334], [12.235555, 7.07746, 2.317804], [7.799756, 4.504842, 3.277971], [10.028779, 5.788022, 3.849364], [12.32123, 6.970645, 5.172634], [7.934883, 6.853059, 16.078141], [7.940257, 4.273301, 15.359321], [10.161416, 5.571257, 14.434512], [7.938298, 6.848094, 13.501082], [7.934454, 4.284379, 12.605048], [10.162111, 5.569759, 11.687476], [7.935492, 6.854623, 10.767165], [7.936905, 4.281333, 9.857535], [10.160284, 5.575033, 8.946374], [7.944485, 6.847395, 8.029582], [7.940387, 4.293629, 7.111153], [10.153618, 5.587332, 6.295253]]}, "relaxed_by_dft_angstrom": {"symbols": ["Mo", "Mo", "Mo", "Mo", "Mo", "Mo", "Mo", "Mo", "Mo", "Mo", "Mo", "Mo", "Mo", "Mo", "Mo", "Mo", "Mo", "Mo", "Mo", "Mo", "Mo", "Mo", "Mo", "Mo", "Mo", "Mo", "Mo", "Mo", "Mo", "Mo", "Mo", "Mo", "Mo", "Mo", "Mo", "Mo", "Mo", "Mo", "Mo", "Mo", "Mo", "Mo", "Mo", "Mo", "Mo", "Mo", "Mo", "Mo", "Mo", "Mo", "Mo", "Mo", "Mo", "Mo", "Mo", "Mo", "Mo", "Mo", "Mo", "Mo", "Mo", "Mo", "Mo", "Mo", "Mo", "Mo", "Mo", "Mo", "Mo", "Mo", "Mo", "Mo", "Mo", "Mo", "Mo", "Mo", "Mo", "Mo", "Mo", "Mo", "Mo", "Mo", "Os", "Mo", "Mo", "Mo", "Mo", "Mo", "Mo", "Mo", "Mo", "Mo", "Mo", "Mo", "Mo", "Mo"], "cell": [[8.912657, 0.0, 0.0], [4.456328, 7.718587, 0.0], [-1.931076, 0.771859, 22.430559]], "positions": [[-0.899386, 1.566111, 17.294044], [1.414955, 2.707215, 18.51259], [3.636374, 4.00123, 19.216351], [-0.812542, 1.413583, 20.15599], [1.409376, 2.7101, 21.096495], [3.642507, 3.986624, 21.997029], [1.118236, 0.641368, 0.491414], [3.359066, 1.927262, 1.388558], [5.572478, 3.216443, 2.289636], [1.121256, 0.63259, 3.274461], [3.34653, 1.928197, 3.947912], [5.638443, 3.109207, 5.173642], [1.246309, 2.996189, 16.084204], [5.709486, 8.137957, 15.352756], [3.472926, 1.720706, 14.433329], [1.249987, 2.997229, 13.500171], [5.701741, 8.150126, 12.607342], [3.473374, 1.717291, 11.694155], [1.245529, 3.003036, 10.767826], [1.244292, 0.432979, 9.855234], [3.468319, 1.726071, 8.961281], [1.247889, 3.020108, 8.016921], [1.237992, 0.442296, 7.121981], [3.473559, 1.707817, 6.378043], [1.329667, 5.422786, 17.301073], [3.64036, 6.562518, 18.511724], [5.860977, 7.862764, 19.216274], [1.415199, 5.273612, 20.161289], [3.636904, 6.568673, 21.095345], [5.862459, 7.85147, 21.999294], [3.338257, 4.506868, 0.471255], [5.578452, 5.773292, 1.385618], [7.818083, 7.065427, 2.330029], [3.359352, 4.488655, 3.281241], [5.573389, 5.782891, 3.942642], [7.877604, 6.96332, 5.201097], [3.477306, 6.861434, 16.083981], [3.481022, 4.278358, 15.359974], [5.699623, 5.577152, 14.433092], [3.476573, 6.852794, 13.500747], [3.472426, 4.291466, 12.60476], [5.70141, 5.577391, 11.693026], [3.474934, 6.863677, 10.768136], [3.472255, 4.289759, 9.855326], [5.697193, 5.58308, 8.958783], [3.464823, 6.853466, 8.024009], [3.454756, 4.307862, 7.10008], [5.707692, 5.588494, 6.374943], [3.558414, 1.562768, 17.303935], [5.866252, 2.706825, 18.512243], [8.092285, 3.996204, 19.21711], [3.643393, 1.412011, 20.162256], [5.863997, 2.710354, 21.096535], [8.098364, 3.976191, 21.999998], [5.573035, 0.632466, 0.472321], [7.793466, 1.930031, 1.391601], [10.028703, 3.231851, 2.319774], [5.576052, 0.624554, 3.303052], [7.805326, 1.92585, 3.949122], [10.093498, 3.115678, 5.179975], [5.705543, 2.997971, 16.082451], [10.164889, 8.137934, 15.354594], [7.929428, 1.7191, 14.432684], [5.705156, 2.995954, 13.501145], [10.157541, 8.149654, 12.606914], [7.929395, 1.717542, 11.695148], [5.702031, 3.004153, 10.768263], [5.702961, 0.431066, 9.856796], [7.92921, 1.724192, 8.963435], [5.699894, 3.007679, 8.030085], [5.697521, 0.431096, 7.136482], [7.928055, 1.715288, 6.380686], [5.787488, 5.42318, 17.302962], [8.097409, 6.563994, 18.502146], [10.324845, 7.863157, 19.216129], [5.872506, 5.274033, 20.162092], [8.093119, 6.569679, 21.074277], [10.335392, 7.852254, 21.999685], [7.809489, 4.507902, 0.471312], [10.03165, 5.784377, 1.304353], [12.241904, 7.067214, 2.324178], [7.804252, 4.49546, 3.29538], [10.042863, 5.771348, 3.823998], [12.314576, 6.966939, 5.190759], [7.931388, 6.858941, 16.075594], [7.93738, 4.278947, 15.355671], [10.159264, 5.577009, 14.435464], [7.934969, 6.853196, 13.498341], [7.930273, 4.291604, 12.606031], [10.157815, 5.577715, 11.68553], [7.928923, 6.863489, 10.768066], [7.931608, 4.288783, 9.856065], [10.15675, 5.580808, 8.951225], [7.93828, 6.856902, 8.031502], [7.935795, 4.305389, 7.118934], [10.145473, 5.599519, 6.279542]]}}, {"cell": "Σ3(111) tilt boundary with one Os", "site": "in place of one Mo, 0.0 Å from site 3, 14 neighbours at 2.72–3.30 Å and the next at 4.45", "energy_from_the_grain_eV": -0.615, "k_mesh": [5, 5, 2], "energy_eV": -483301.65471298486, "stress_GPa": [[2.5605, -0.0073, 0.0995], [-0.0073, 2.5518, -0.1756], [0.0995, -0.1756, 1.3282]], "total_site_moment_bohr_magnetons": 0.0, "start_made_by": "relaxation in the learned potential PET-OMat", "start_angstrom": {"symbols": ["Mo", "Mo", "Mo", "Mo", "Mo", "Mo", "Mo", "Mo", "Mo", "Mo", "Mo", "Mo", "Mo", "Mo", "Mo", "Mo", "Mo", "Mo", "Mo", "Mo", "Mo", "Mo", "Mo", "Mo", "Mo", "Mo", "Mo", "Mo", "Mo", "Mo", "Mo", "Mo", "Mo", "Mo", "Mo", "Mo", "Mo", "Mo", "Mo", "Mo", "Mo", "Mo", "Mo", "Mo", "Mo", "Mo", "Mo", "Mo", "Os", "Mo", "Mo", "Mo", "Mo", "Mo", "Mo", "Mo", "Mo", "Mo", "Mo", "Mo", "Mo", "Mo", "Mo", "Mo", "Mo", "Mo", "Mo", "Mo", "Mo", "Mo", "Mo", "Mo", "Mo", "Mo", "Mo", "Mo", "Mo", "Mo", "Mo", "Mo", "Mo", "Mo", "Mo", "Mo", "Mo", "Mo", "Mo", "Mo", "Mo", "Mo", "Mo", "Mo", "Mo", "Mo", "Mo", "Mo"], "cell": [[8.912657, 0.0, 0.0], [4.456328, 7.718587, 0.0], [-1.931076, 0.771859, 22.430559]], "positions": [[-0.898228, 1.580219, 17.306576], [1.418504, 2.720576, 18.514107], [3.632915, 4.01611, 19.193755], [-0.815543, 1.440112, 20.151075], [1.404141, 2.734877, 21.083835], [3.637866, 4.011095, 21.985113], [1.112632, 0.669049, 0.461569], [3.34384, 1.950825, 1.368521], [5.566023, 3.247213, 2.299814], [1.116327, 0.661224, 3.242293], [3.338972, 1.956615, 3.951728], [5.638303, 3.112929, 5.159769], [1.261462, 2.978356, 16.080095], [5.714359, 8.122736, 15.381145], [3.474721, 1.697789, 14.446792], [1.255327, 2.97333, 13.507863], [5.707423, 8.1302, 12.616658], [3.478133, 1.693383, 11.692081], [1.251082, 2.978984, 10.774766], [1.250541, 0.404914, 9.862013], [3.476208, 1.699407, 8.96424], [1.252572, 2.976321, 8.034114], [1.246601, 0.415002, 7.108975], [3.478476, 1.695649, 6.383695], [1.31825, 5.419088, 17.304842], [3.640953, 6.583916, 18.506193], [5.865741, 7.885993, 19.194369], [1.41088, 5.296, 20.150344], [3.634037, 6.593162, 21.078877], [5.869017, 7.875207, 21.985027], [3.34156, 4.529921, 0.46125], [5.57236, 5.809911, 1.365944], [7.793268, 7.104646, 2.299518], [3.344644, 4.520874, 3.242292], [5.567526, 5.815979, 3.951692], [7.866245, 6.971742, 5.159413], [3.47375, 6.844864, 16.084617], [3.481524, 4.259484, 15.379926], [5.703817, 5.557613, 14.445067], [3.479373, 6.835559, 13.51428], [3.476348, 4.265556, 12.616022], [5.704484, 5.554648, 11.702243], [3.478833, 6.83864, 10.777641], [3.479426, 4.265167, 9.862159], [5.704187, 5.55897, 8.96481], [3.481025, 6.835409, 8.03469], [3.474741, 4.274147, 7.108909], [5.706509, 5.555165, 6.384136], [3.561732, 1.565294, 17.305968], [5.857854, 2.715239, 18.51155], [8.087494, 4.028818, 19.217756], [3.639478, 1.440015, 20.148597], [5.860097, 2.733478, 21.085117], [8.093113, 4.015489, 21.989093], [5.567932, 0.6712, 0.472408], [7.800481, 1.950785, 1.368795], [10.02212, 3.246158, 2.298631], [5.572774, 0.661371, 3.243366], [7.796343, 1.956622, 3.952423], [10.09426, 3.112818, 5.159485], [5.688626, 2.981044, 16.078602], [10.158807, 8.123663, 15.381931], [7.929861, 1.701974, 14.44899], [5.706589, 2.97505, 13.50829], [10.158445, 8.130031, 12.616636], [7.933687, 1.693388, 11.703214], [5.706904, 2.979167, 10.774928], [5.708652, 0.404774, 9.861628], [7.932687, 1.699159, 8.965157], [5.70893, 2.976391, 8.034525], [5.702751, 0.41491, 7.109098], [7.934486, 1.695558, 6.38464], [5.798772, 5.418586, 17.301139], [8.10016, 6.601979, 18.510741], [10.317757, 7.883907, 19.195969], [5.871485, 5.2957, 20.146819], [8.089726, 6.598151, 21.085099], [10.3187, 7.875524, 21.985872], [7.796021, 4.530188, 0.460699], [10.02857, 5.810147, 1.369017], [12.251219, 7.10478, 2.299382], [7.800657, 4.520763, 3.241987], [10.023896, 5.815348, 3.952571], [12.322662, 6.971969, 5.159726], [7.92807, 6.852088, 16.076608], [7.942048, 4.256047, 15.357085], [10.156461, 5.55821, 14.446454], [7.935925, 6.833626, 13.509495], [7.933682, 4.267954, 12.612579], [10.162883, 5.554634, 11.702735], [7.935162, 6.838521, 10.774956], [7.936007, 4.264385, 9.862616], [10.161184, 5.558891, 8.96499], [7.936982, 6.835481, 8.034733], [7.931013, 4.274156, 7.109206], [10.162908, 5.555179, 6.384736]]}, "relaxed_by_dft_angstrom": {"symbols": ["Mo", "Mo", "Mo", "Mo", "Mo", "Mo", "Mo", "Mo", "Mo", "Mo", "Mo", "Mo", "Mo", "Mo", "Mo", "Mo", "Mo", "Mo", "Mo", "Mo", "Mo", "Mo", "Mo", "Mo", "Mo", "Mo", "Mo", "Mo", "Mo", "Mo", "Mo", "Mo", "Mo", "Mo", "Mo", "Mo", "Mo", "Mo", "Mo", "Mo", "Mo", "Mo", "Mo", "Mo", "Mo", "Mo", "Mo", "Mo", "Os", "Mo", "Mo", "Mo", "Mo", "Mo", "Mo", "Mo", "Mo", "Mo", "Mo", "Mo", "Mo", "Mo", "Mo", "Mo", "Mo", "Mo", "Mo", "Mo", "Mo", "Mo", "Mo", "Mo", "Mo", "Mo", "Mo", "Mo", "Mo", "Mo", "Mo", "Mo", "Mo", "Mo", "Mo", "Mo", "Mo", "Mo", "Mo", "Mo", "Mo", "Mo", "Mo", "Mo", "Mo", "Mo", "Mo", "Mo"], "cell": [[8.912657, 0.0, 0.0], [4.456328, 7.718587, 0.0], [-1.931076, 0.771859, 22.430559]], "positions": [[-0.899637, 1.583606, 17.299825], [1.420898, 2.728607, 18.51355], [3.627312, 4.030219, 19.205229], [-0.820571, 1.445978, 20.145624], [1.401099, 2.738721, 21.085293], [3.63541, 4.014974, 21.985095], [1.110459, 0.672182, 0.463915], [3.340206, 1.954755, 1.36775], [5.564538, 3.24885, 2.302208], [1.114694, 0.662338, 3.240573], [3.337754, 1.957785, 3.953317], [5.636851, 3.113535, 5.15943], [1.265455, 2.962989, 16.080147], [5.721315, 8.112849, 15.378554], [3.478627, 1.693588, 14.441576], [1.255347, 2.972212, 13.508688], [5.71065, 8.127208, 12.617053], [3.479359, 1.69134, 11.693884], [1.250575, 2.97811, 10.775698], [1.251564, 0.40368, 9.860254], [3.476858, 1.698519, 8.967815], [1.252515, 2.975703, 8.033877], [1.246096, 0.413944, 7.109922], [3.478518, 1.694655, 6.386205], [1.315642, 5.417573, 17.303252], [3.63387, 6.592186, 18.508042], [5.859213, 7.89387, 19.197441], [1.404949, 5.302999, 20.146669], [3.630292, 6.599202, 21.079481], [5.867326, 7.879252, 21.985059], [3.340036, 4.534348, 0.463035], [5.570642, 5.812754, 1.3646], [7.792413, 7.107488, 2.301369], [3.34361, 4.522351, 3.24135], [5.567066, 5.817183, 3.95251], [7.865327, 6.973818, 5.158733], [3.48122, 6.83419, 16.084539], [3.488439, 4.248602, 15.385381], [5.708662, 5.550286, 14.449674], [3.48466, 6.829065, 13.51474], [3.479054, 4.260349, 12.616267], [5.706435, 5.551966, 11.700045], [3.479959, 6.837446, 10.779511], [3.480181, 4.263661, 9.860679], [5.704324, 5.55783, 8.967298], [3.480983, 6.834762, 8.034128], [3.474278, 4.273906, 7.10988], [5.706924, 5.553151, 6.384201], [3.563727, 1.568369, 17.302804], [5.843021, 2.728334, 18.513196], [8.086703, 4.029877, 19.207538], [3.63637, 1.44285, 20.1545], [5.861079, 2.737922, 21.085478], [8.091141, 4.01871, 21.987682], [5.566013, 0.674742, 0.47167], [7.800159, 1.954512, 1.367656], [10.020967, 3.249172, 2.298713], [5.570931, 0.6631, 3.2372], [7.795717, 1.957927, 3.952697], [10.093498, 3.114419, 5.159738], [5.698094, 2.960752, 16.076639], [10.170873, 8.11231, 15.371002], [7.935612, 1.696101, 14.448795], [5.711966, 2.973614, 13.507824], [10.161519, 8.126322, 12.616889], [7.936176, 1.690367, 11.701365], [5.709436, 2.978225, 10.776047], [5.708627, 0.403666, 9.860186], [7.933148, 1.698138, 8.966147], [5.709245, 2.975873, 8.033578], [5.702539, 0.414207, 7.110014], [7.934933, 1.694145, 6.384731], [5.79897, 5.417024, 17.306548], [8.086989, 6.609896, 18.510298], [10.308788, 7.892654, 19.190902], [5.867986, 5.301344, 20.145498], [8.087657, 6.596604, 21.084789], [10.314895, 7.880031, 21.985917], [7.793006, 4.534414, 0.462661], [10.026882, 5.810951, 1.367914], [12.250139, 7.107325, 2.301149], [7.799093, 4.522405, 3.240927], [10.023514, 5.817297, 3.952944], [12.321552, 6.973761, 5.15928], [7.941884, 6.847741, 16.075717], [7.945068, 4.254606, 15.367807], [10.162234, 5.549194, 14.448662], [7.939119, 6.828783, 13.507929], [7.93584, 4.265279, 12.613879], [10.1654, 5.551511, 11.701033], [7.936263, 6.835597, 10.776107], [7.93671, 4.26295, 9.861032], [10.161867, 5.557932, 8.966609], [7.936778, 6.834336, 8.033633], [7.930795, 4.273487, 7.109129], [10.162891, 5.553826, 6.385075]]}}, {"cell": "clean Σ5(310) tilt boundary", "k_mesh": [4, 3, 2], "energy_eV": -536478.7036538422, "stress_GPa": [[3.341, 0.0, -0.0], [0.0, 1.9473, -0.0], [-0.0, -0.0, 0.4191]], "total_site_moment_bohr_magnetons": 0.0, "start_made_by": "relaxation in the learned potential PET-OMat", "start_angstrom": {"symbols": ["Mo", "Mo", "Mo", "Mo", "Mo", "Mo", "Mo", "Mo", "Mo", "Mo", "Mo", "Mo", "Mo", "Mo", "Mo", "Mo", "Mo", "Mo", "Mo", "Mo", "Mo", "Mo", "Mo", "Mo", "Mo", "Mo", "Mo", "Mo", "Mo", "Mo", "Mo", "Mo", "Mo", "Mo", "Mo", "Mo", "Mo", "Mo", "Mo", "Mo", "Mo", "Mo", "Mo", "Mo", "Mo", "Mo", "Mo", "Mo", "Mo", "Mo", "Mo", "Mo", "Mo", "Mo", "Mo", "Mo", "Mo", "Mo", "Mo", "Mo", "Mo", "Mo", "Mo", "Mo", "Mo", "Mo", "Mo", "Mo", "Mo", "Mo", "Mo", "Mo", "Mo", "Mo", "Mo", "Mo", "Mo", "Mo", "Mo", "Mo", "Mo", "Mo", "Mo", "Mo", "Mo", "Mo", "Mo", "Mo", "Mo", "Mo", "Mo", "Mo", "Mo", "Mo", "Mo", "Mo", "Mo", "Mo", "Mo", "Mo", "Mo", "Mo", "Mo", "Mo", "Mo", "Mo", "Mo", "Mo"], "cell": [[9.4533, 0.0, 0.0], [0.0, 9.964653, 0.0], [0.0, 0.0, 18.447028]], "positions": [[1.595761, 3.231498, 14.533209], [3.253524, 1.236072, 15.439747], [3.229547, 4.246029, 16.446156], [1.664673, 2.236497, 17.459469], [0.089123, 0.262707, 18.42249], [3.229547, 3.235501, 0.988775], [1.677974, 1.263132, 1.995184], [1.595761, 4.250032, 2.901722], [3.5426, 2.213315, 4.105708], [1.96705, 0.285889, 13.329222], [2.338338, 3.231498, 12.125236], [0.680576, 1.236072, 11.218698], [3.855652, 4.246029, 10.212289], [2.269427, 2.236497, 9.198976], [0.693877, 0.262707, 8.235955], [3.855652, 3.235501, 7.222642], [2.256126, 1.263132, 6.216233], [2.338338, 4.250032, 5.309695], [3.171311, 8.213825, 14.533209], [4.829074, 6.218399, 15.439747], [4.805097, 9.228356, 16.446156], [3.240223, 7.218823, 17.459469], [1.664673, 5.245033, 18.42249], [4.805097, 8.217828, 0.988775], [3.253524, 6.245458, 1.995184], [3.171311, 9.232358, 2.901722], [5.11815, 7.195641, 4.105708], [3.5426, 5.268216, 13.329222], [3.913888, 8.213825, 12.125236], [2.256126, 6.218399, 11.218698], [5.431202, 9.228356, 10.212289], [3.844977, 7.218823, 9.198976], [2.269427, 5.245033, 8.235955], [5.431202, 8.217828, 7.222642], [3.831676, 6.245458, 6.216233], [3.913888, 9.232358, 5.309695], [4.746861, 3.231498, 14.533209], [6.404624, 1.236072, 15.439747], [6.380647, 4.246029, 16.446156], [4.815773, 2.236497, 17.459469], [3.240223, 0.262707, 18.42249], [6.380647, 3.235501, 0.988775], [4.829074, 1.263132, 1.995184], [4.746861, 4.250032, 2.901722], [6.6937, 2.213315, 4.105708], [5.11815, 0.285889, 13.329222], [5.489438, 3.231498, 12.125236], [3.831676, 1.236072, 11.218698], [7.006752, 4.246029, 10.212289], [5.420527, 2.236497, 9.198976], [3.844977, 0.262707, 8.235955], [7.006752, 3.235501, 7.222642], [5.407226, 1.263132, 6.216233], [5.489438, 4.250032, 5.309695], [6.322411, 8.213825, 14.533209], [7.980174, 6.218399, 15.439747], [7.956197, 9.228356, 16.446156], [6.391323, 7.218823, 17.459469], [4.815773, 5.245033, 18.42249], [7.956197, 8.217828, 0.988775], [6.404624, 6.245458, 1.995184], [6.322411, 9.232358, 2.901722], [8.26925, 7.195641, 4.105708], [6.6937, 5.268216, 13.329222], [7.064988, 8.213825, 12.125236], [5.407226, 6.218399, 11.218698], [8.582302, 9.228356, 10.212289], [6.996077, 7.218823, 9.198976], [5.420527, 5.245033, 8.235955], [8.582302, 8.217828, 7.222642], [6.982776, 6.245458, 6.216233], [7.064988, 9.232358, 5.309695], [7.897961, 3.231498, 14.533209], [0.102424, 1.236072, 15.439747], [0.078447, 4.246029, 16.446156], [7.966873, 2.236497, 17.459469], [6.391323, 0.262707, 18.42249], [0.078447, 3.235501, 0.988775], [7.980174, 1.263132, 1.995184], [7.897961, 4.250032, 2.901722], [0.3915, 2.213315, 4.105708], [8.26925, 0.285889, 13.329222], [8.640538, 3.231498, 12.125236], [6.982776, 1.236072, 11.218698], [0.704552, 4.246029, 10.212289], [8.571627, 2.236497, 9.198976], [6.996077, 0.262707, 8.235955], [0.704552, 3.235501, 7.222642], [8.558326, 1.263132, 6.216233], [8.640538, 4.250032, 5.309695], [0.020211, 8.213825, 14.533209], [1.677974, 6.218399, 15.439747], [1.653997, 9.228356, 16.446156], [0.089123, 7.218823, 17.459469], [7.966873, 5.245033, 18.42249], [1.653997, 8.217828, 0.988775], [0.102424, 6.245458, 1.995184], [0.020211, 9.232358, 2.901722], [1.96705, 7.195641, 4.105708], [0.3915, 5.268216, 13.329222], [0.762788, 8.213825, 12.125236], [8.558326, 6.218399, 11.218698], [2.280102, 9.228356, 10.212289], [0.693877, 7.218823, 9.198976], [8.571627, 5.245033, 8.235955], [2.280102, 8.217828, 7.222642], [0.680576, 6.245458, 6.216233], [0.762788, 9.232358, 5.309695]]}, "relaxed_by_dft_angstrom": {"symbols": ["Mo", "Mo", "Mo", "Mo", "Mo", "Mo", "Mo", "Mo", "Mo", "Mo", "Mo", "Mo", "Mo", "Mo", "Mo", "Mo", "Mo", "Mo", "Mo", "Mo", "Mo", "Mo", "Mo", "Mo", "Mo", "Mo", "Mo", "Mo", "Mo", "Mo", "Mo", "Mo", "Mo", "Mo", "Mo", "Mo", "Mo", "Mo", "Mo", "Mo", "Mo", "Mo", "Mo", "Mo", "Mo", "Mo", "Mo", "Mo", "Mo", "Mo", "Mo", "Mo", "Mo", "Mo", "Mo", "Mo", "Mo", "Mo", "Mo", "Mo", "Mo", "Mo", "Mo", "Mo", "Mo", "Mo", "Mo", "Mo", "Mo", "Mo", "Mo", "Mo", "Mo", "Mo", "Mo", "Mo", "Mo", "Mo", "Mo", "Mo", "Mo", "Mo", "Mo", "Mo", "Mo", "Mo", "Mo", "Mo", "Mo", "Mo", "Mo", "Mo", "Mo", "Mo", "Mo", "Mo", "Mo", "Mo", "Mo", "Mo", "Mo", "Mo", "Mo", "Mo", "Mo", "Mo", "Mo", "Mo"], "cell": [[9.4533, 0.0, 0.0], [0.0, 9.964653, 0.0], [0.0, 0.0, 18.447028]], "positions": [[1.545399, 3.231397, 14.525687], [3.215386, 1.236383, 15.444027], [3.210681, 4.246553, 16.451432], [1.638104, 2.239576, 17.453276], [0.062554, 0.259628, 18.428683], [3.210681, 3.234977, 0.983498], [1.639836, 1.262821, 1.990903], [1.545399, 4.250133, 2.909244], [3.5426, 2.216938, 4.105708], [1.96705, 0.282266, 13.329222], [2.388701, 3.231397, 12.132758], [0.718713, 1.236383, 11.214417], [3.874518, 4.246553, 10.207012], [2.295996, 2.239576, 9.205169], [0.720446, 0.259628, 8.229762], [3.874518, 3.234977, 7.227918], [2.294263, 1.262821, 6.220513], [2.388701, 4.250133, 5.302173], [3.120949, 8.213724, 14.525687], [4.790936, 6.218709, 15.444027], [4.786231, 9.22888, 16.451432], [3.213654, 7.221902, 17.453276], [1.638104, 5.241955, 18.428683], [4.786231, 8.217304, 0.983498], [3.215386, 6.245147, 1.990903], [3.120949, 9.23246, 2.909244], [5.11815, 7.199264, 4.105708], [3.5426, 5.264593, 13.329222], [3.964251, 8.213724, 12.132758], [2.294263, 6.218709, 11.214417], [5.450068, 9.22888, 10.207012], [3.871546, 7.221902, 9.205169], [2.295996, 5.241955, 8.229762], [5.450068, 8.217304, 7.227918], [3.869813, 6.245147, 6.220513], [3.964251, 9.23246, 5.302173], [4.696499, 3.231397, 14.525687], [6.366486, 1.236383, 15.444027], [6.361781, 4.246553, 16.451432], [4.789204, 2.239576, 17.453276], [3.213654, 0.259628, 18.428683], [6.361781, 3.234977, 0.983498], [4.790936, 1.262821, 1.990903], [4.696499, 4.250133, 2.909244], [6.6937, 2.216938, 4.105708], [5.11815, 0.282266, 13.329222], [5.539801, 3.231397, 12.132758], [3.869813, 1.236383, 11.214417], [7.025618, 4.246553, 10.207012], [5.447096, 2.239576, 9.205169], [3.871546, 0.259628, 8.229762], [7.025618, 3.234977, 7.227918], [5.445363, 1.262821, 6.220513], [5.539801, 4.250133, 5.302173], [6.272049, 8.213724, 14.525687], [7.942036, 6.218709, 15.444027], [7.937331, 9.22888, 16.451432], [6.364754, 7.221902, 17.453276], [4.789204, 5.241955, 18.428683], [7.937331, 8.217304, 0.983498], [6.366486, 6.245147, 1.990903], [6.272049, 9.23246, 2.909244], [8.26925, 7.199264, 4.105708], [6.6937, 5.264593, 13.329222], [7.115351, 8.213724, 12.132758], [5.445363, 6.218709, 11.214417], [8.601168, 9.22888, 10.207012], [7.022646, 7.221902, 9.205169], [5.447096, 5.241955, 8.229762], [8.601168, 8.217304, 7.227918], [7.020913, 6.245147, 6.220513], [7.115351, 9.23246, 5.302173], [7.847599, 3.231397, 14.525687], [0.064286, 1.236383, 15.444027], [0.059581, 4.246553, 16.451432], [7.940304, 2.239576, 17.453276], [6.364754, 0.259628, 18.428683], [0.059581, 3.234977, 0.983498], [7.942036, 1.262821, 1.990903], [7.847599, 4.250133, 2.909244], [0.3915, 2.216938, 4.105708], [8.26925, 0.282266, 13.329222], [8.690901, 3.231397, 12.132758], [7.020913, 1.236383, 11.214417], [0.723418, 4.246553, 10.207012], [8.598196, 2.239576, 9.205169], [7.022646, 0.259628, 8.229762], [0.723418, 3.234977, 7.227918], [8.596463, 1.262821, 6.220513], [8.690901, 4.250133, 5.302173], [-0.030151, 8.213724, 14.525687], [1.639836, 6.218709, 15.444027], [1.635131, 9.22888, 16.451432], [0.062554, 7.221902, 17.453276], [7.940304, 5.241955, 18.428683], [1.635131, 8.217304, 0.983498], [0.064286, 6.245147, 1.990903], [-0.030151, 9.23246, 2.909244], [1.96705, 7.199264, 4.105708], [0.3915, 5.264593, 13.329222], [0.813151, 8.213724, 12.132758], [8.596463, 6.218709, 11.214417], [2.298968, 9.22888, 10.207012], [0.720446, 7.221902, 9.205169], [8.598196, 5.241955, 8.229762], [2.298968, 8.217304, 7.227918], [0.718713, 6.245147, 6.220513], [0.813151, 9.23246, 5.302173]]}}, {"cell": "Σ5(310) tilt boundary with one Os", "site": "in place of one Mo, 0.1 Å from site 2, with like sites only 2.54 Å apart, 13 neighbours at 2.53–3.44 Å and the next at 4.06", "energy_from_the_grain_eV": -0.575, "k_mesh": [4, 3, 2], "energy_eV": -542908.8246976592, "stress_GPa": [[3.6202, -0.0045, 0.1278], [-0.0045, 2.2689, -0.0002], [0.1278, -0.0002, 0.5881]], "total_site_moment_bohr_magnetons": 0.0, "start_made_by": "relaxation in the learned potential PET-OMat", "start_angstrom": {"symbols": ["Mo", "Mo", "Mo", "Mo", "Mo", "Mo", "Mo", "Mo", "Mo", "Mo", "Mo", "Mo", "Mo", "Mo", "Mo", "Mo", "Mo", "Mo", "Mo", "Mo", "Mo", "Mo", "Mo", "Mo", "Mo", "Mo", "Mo", "Mo", "Mo", "Mo", "Mo", "Mo", "Mo", "Mo", "Mo", "Mo", "Mo", "Mo", "Mo", "Mo", "Mo", "Mo", "Mo", "Mo", "Mo", "Mo", "Mo", "Mo", "Mo", "Mo", "Mo", "Mo", "Mo", "Mo", "Mo", "Mo", "Mo", "Mo", "Mo", "Mo", "Mo", "Os", "Mo", "Mo", "Mo", "Mo", "Mo", "Mo", "Mo", "Mo", "Mo", "Mo", "Mo", "Mo", "Mo", "Mo", "Mo", "Mo", "Mo", "Mo", "Mo", "Mo", "Mo", "Mo", "Mo", "Mo", "Mo", "Mo", "Mo", "Mo", "Mo", "Mo", "Mo", "Mo", "Mo", "Mo", "Mo", "Mo", "Mo", "Mo", "Mo", "Mo", "Mo", "Mo", "Mo", "Mo", "Mo", "Mo"], "cell": [[9.4533, 0.0, 0.0], [0.0, 9.964653, 0.0], [0.0, 0.0, 18.447028]], "positions": [[1.55055, 3.233363, 14.533454], [3.22163, 1.23673, 15.454429], [3.217773, 4.246485, 16.45761], [1.648713, 2.24029, 17.464667], [0.075082, 0.262667, 18.437893], [3.212808, 3.245854, 0.989212], [1.664232, 1.261383, 2.00677], [1.549578, 4.25703, 2.915758], [3.544994, 2.216779, 4.106391], [1.968454, 0.285695, 13.337489], [2.384699, 3.23501, 12.138689], [0.71409, 1.240668, 11.220636], [3.869995, 4.250728, 10.212785], [2.288381, 2.243203, 9.212119], [0.710804, 0.261618, 8.234875], [3.865782, 3.241799, 7.234192], [2.281347, 1.266437, 6.228842], [2.381685, 4.252998, 5.309678], [3.125212, 8.217011, 14.529331], [4.795146, 6.219902, 15.45164], [4.794676, 9.229915, 16.463491], [3.216045, 7.218588, 17.449879], [1.646961, 5.24204, 18.436188], [4.787799, 8.211115, 0.98074], [3.223629, 6.250642, 1.998346], [3.157917, 9.228101, 2.91161], [5.120859, 7.208606, 4.111671], [3.545432, 5.26483, 13.335075], [3.961616, 8.217561, 12.137774], [2.291065, 6.223205, 11.221545], [5.445385, 9.232469, 10.212638], [3.864778, 7.225531, 9.208704], [2.288792, 5.245972, 8.236661], [5.444274, 8.225539, 7.229642], [3.86502, 6.250784, 6.220209], [3.939361, 9.242266, 5.320741], [4.702665, 3.231799, 14.536486], [6.371428, 1.236882, 15.456387], [6.368176, 4.247387, 16.462062], [4.798662, 2.237433, 17.474098], [3.228729, 0.262011, 18.443059], [6.366953, 3.236548, 0.996153], [4.827603, 1.243355, 2.029503], [4.70245, 4.254796, 2.913519], [6.690076, 2.187207, 4.100733], [5.120263, 0.28528, 13.338418], [5.53667, 3.235737, 12.140457], [3.865528, 1.241111, 11.223184], [7.020999, 4.250715, 10.212568], [5.440103, 2.244605, 9.215041], [3.862562, 0.264803, 8.241376], [7.01821, 3.238051, 7.233943], [5.43156, 1.268886, 6.243474], [5.53549, 4.24963, 5.305108], [6.27643, 8.217511, 14.532939], [7.945605, 6.22008, 15.45091], [7.946622, 9.230655, 16.461779], [6.372848, 7.224423, 17.461343], [4.797752, 5.243869, 18.437292], [7.954062, 8.220536, 0.984701], [6.373595, 6.26237, 2.004344], [6.335905, 9.224949, 2.854117], [8.275753, 7.183535, 4.121823], [6.69501, 5.26699, 13.336315], [7.112265, 8.217417, 12.138031], [5.44245, 6.223161, 11.220007], [8.595678, 9.231403, 10.210711], [7.016338, 7.226233, 9.20699], [5.441152, 5.247932, 8.233554], [8.587482, 8.221488, 7.22533], [7.011342, 6.25189, 6.219089], [7.072441, 9.255583, 5.270239], [7.851184, 3.233305, 14.5332], [0.068993, 1.237525, 15.452364], [0.065718, 4.246545, 16.457121], [7.949888, 2.242003, 17.465087], [6.377876, 0.261308, 18.435471], [0.071196, 3.246263, 0.989425], [7.973088, 1.279224, 1.997715], [7.847426, 4.253245, 2.917427], [0.388434, 2.217188, 4.106906], [8.269713, 0.286121, 13.337708], [8.686985, 3.235084, 12.138699], [7.016533, 1.240533, 11.219701], [0.718523, 4.250426, 10.211956], [8.59136, 2.241814, 9.209347], [7.015817, 0.260092, 8.230516], [0.715566, 3.237138, 7.23288], [8.577572, 1.253937, 6.220824], [8.680644, 4.245842, 5.308142], [-0.027364, 8.217826, 14.526961], [1.643126, 6.220649, 15.453185], [1.644297, 9.232162, 16.459915], [0.078125, 7.219697, 17.446149], [7.948084, 5.247509, 18.437997], [1.644716, 8.222003, 0.992678], [0.069788, 6.253664, 1.99417], [-0.025246, 9.232707, 2.912279], [1.966557, 7.204312, 4.109472], [0.392791, 5.266009, 13.334807], [0.809662, 8.217514, 12.13652], [8.592846, 6.223048, 11.219338], [2.293459, 9.232191, 10.212586], [0.711958, 7.224726, 9.208645], [8.591531, 5.246121, 8.233407], [2.288884, 8.220451, 7.233304], [0.711716, 6.246317, 6.223419], [0.796902, 9.235237, 5.306334]]}, "relaxed_by_dft_angstrom": {"symbols": ["Mo", "Mo", "Mo", "Mo", "Mo", "Mo", "Mo", "Mo", "Mo", "Mo", "Mo", "Mo", "Mo", "Mo", "Mo", "Mo", "Mo", "Mo", "Mo", "Mo", "Mo", "Mo", "Mo", "Mo", "Mo", "Mo", "Mo", "Mo", "Mo", "Mo", "Mo", "Mo", "Mo", "Mo", "Mo", "Mo", "Mo", "Mo", "Mo", "Mo", "Mo", "Mo", "Mo", "Mo", "Mo", "Mo", "Mo", "Mo", "Mo", "Mo", "Mo", "Mo", "Mo", "Mo", "Mo", "Mo", "Mo", "Mo", "Mo", "Mo", "Mo", "Os", "Mo", "Mo", "Mo", "Mo", "Mo", "Mo", "Mo", "Mo", "Mo", "Mo", "Mo", "Mo", "Mo", "Mo", "Mo", "Mo", "Mo", "Mo", "Mo", "Mo", "Mo", "Mo", "Mo", "Mo", "Mo", "Mo", "Mo", "Mo", "Mo", "Mo", "Mo", "Mo", "Mo", "Mo", "Mo", "Mo", "Mo", "Mo", "Mo", "Mo", "Mo", "Mo", "Mo", "Mo", "Mo", "Mo"], "cell": [[9.4533, 0.0, 0.0], [0.0, 9.964653, 0.0], [0.0, 0.0, 18.447028]], "positions": [[1.548647, 3.237415, 14.5342], [3.222749, 1.238992, 15.455515], [3.214485, 4.247337, 16.455744], [1.645297, 2.242768, 17.464553], [0.072514, 0.265795, 18.438768], [3.208978, 3.246678, 0.990669], [1.666767, 1.258681, 2.006506], [1.549899, 4.256248, 2.9196], [3.54108, 2.214579, 4.106368], [1.967252, 0.28975, 13.338805], [2.388537, 3.234667, 12.140508], [0.714157, 1.240483, 11.217914], [3.872867, 4.250815, 10.212544], [2.291969, 2.243473, 9.212117], [0.714559, 0.262404, 8.231042], [3.869761, 3.242388, 7.23357], [2.280366, 1.26747, 6.227236], [2.379483, 4.250171, 5.310076], [3.122467, 8.218243, 14.527532], [4.793958, 6.220489, 15.452319], [4.791109, 9.230547, 16.459312], [3.213403, 7.21951, 17.451249], [1.644088, 5.243439, 18.439195], [4.785258, 8.211717, 0.979648], [3.224648, 6.252062, 1.993621], [3.15648, 9.222684, 2.91147], [5.123511, 7.207741, 4.113732], [3.543393, 5.267515, 13.33603], [3.963284, 8.220325, 12.139152], [2.289908, 6.22339, 11.222559], [5.448356, 9.232327, 10.214197], [3.86906, 7.226426, 9.206689], [2.291444, 5.248493, 8.23726], [5.449726, 8.224457, 7.22872], [3.864288, 6.250528, 6.216688], [3.94963, 9.248742, 5.312119], [4.700807, 3.233168, 14.534875], [6.373269, 1.238745, 15.460126], [6.364998, 4.250085, 16.459098], [4.794129, 2.237273, 17.473713], [3.226988, 0.262411, 18.444723], [6.361291, 3.240529, 0.99709], [4.836936, 1.235206, 2.031288], [4.700284, 4.254633, 2.917078], [6.681607, 2.171945, 4.095406], [5.119767, 0.287755, 13.337162], [5.541096, 3.237007, 12.142913], [3.865002, 1.23985, 11.219688], [7.02427, 4.251131, 10.213277], [5.444518, 2.24437, 9.217489], [3.86501, 0.265262, 8.237663], [7.020414, 3.23923, 7.234844], [5.428999, 1.272258, 6.248631], [5.536257, 4.242179, 5.304336], [6.27284, 8.218774, 14.530831], [7.945205, 6.220804, 15.452329], [7.944005, 9.231247, 16.459704], [6.367423, 7.22755, 17.462051], [4.794374, 5.243492, 18.437211], [7.948584, 8.220619, 0.989296], [6.371825, 6.261244, 2.00212], [6.349417, 9.213729, 2.84831], [8.277505, 7.169295, 4.132942], [6.695742, 5.269983, 13.33185], [7.113876, 8.219518, 12.140091], [5.441171, 6.222598, 11.218808], [8.598996, 9.231044, 10.212497], [7.019315, 7.226274, 9.208047], [5.444072, 5.248159, 8.233349], [8.594855, 8.224587, 7.225635], [7.008496, 6.249129, 6.223857], [7.074038, 9.24732, 5.272827], [7.848578, 3.235311, 14.531609], [0.071588, 1.240308, 15.453604], [0.062708, 4.246834, 16.454777], [7.946192, 2.244065, 17.462095], [6.374905, 0.26538, 18.439398], [0.066105, 3.246057, 0.99302], [7.972181, 1.278354, 1.990652], [7.847201, 4.246431, 2.921808], [0.38395, 2.214637, 4.106011], [8.268147, 0.292013, 13.338885], [8.691486, 3.236368, 12.141612], [7.016592, 1.240745, 11.217627], [0.722425, 4.251024, 10.214593], [8.595279, 2.241326, 9.209799], [7.02051, 0.262174, 8.231181], [0.719559, 3.238402, 7.23583], [8.574325, 1.255652, 6.219234], [8.678355, 4.23992, 5.307515], [-0.032822, 8.220991, 14.524137], [1.643372, 6.221209, 15.456684], [1.64063, 9.232158, 16.456024], [0.072858, 7.222538, 17.448847], [7.945107, 5.250655, 18.440027], [1.639554, 8.223184, 0.994489], [0.069037, 6.25241, 1.991479], [-0.036693, 9.228325, 2.91899], [1.967646, 7.195826, 4.108429], [0.393223, 5.270937, 13.333547], [0.811011, 8.219939, 12.136332], [8.592601, 6.223293, 11.218279], [2.295614, 9.231812, 10.212487], [0.716047, 7.224873, 9.20719], [8.594447, 5.24526, 8.23391], [2.294548, 8.220917, 7.230514], [0.710398, 6.246199, 6.221943], [0.806345, 9.23613, 5.301172]]}}, {"cell": "Σ5(310) tilt boundary with one Os", "site": "in place of one Mo, 0.1 Å from site 3, 13 neighbours at 2.65–3.16 Å and the next at 4.09", "energy_from_the_grain_eV": -0.413, "k_mesh": [4, 3, 2], "energy_eV": -542908.6627693144, "stress_GPa": [[3.7382, -0.052, -0.0007], [-0.052, 2.2644, 0.2343], [-0.0007, 0.2343, 0.4985]], "total_site_moment_bohr_magnetons": 0.0, "start_made_by": "relaxation in the learned potential PET-OMat", "start_angstrom": {"symbols": ["Mo", "Mo", "Mo", "Mo", "Mo", "Mo", "Mo", "Mo", "Mo", "Mo", "Mo", "Mo", "Mo", "Mo", "Mo", "Mo", "Mo", "Mo", "Mo", "Mo", "Mo", "Mo", "Mo", "Mo", "Mo", "Mo", "Mo", "Mo", "Mo", "Mo", "Mo", "Mo", "Mo", "Mo", "Mo", "Mo", "Mo", "Mo", "Mo", "Mo", "Mo", "Mo", "Os", "Mo", "Mo", "Mo", "Mo", "Mo", "Mo", "Mo", "Mo", "Mo", "Mo", "Mo", "Mo", "Mo", "Mo", "Mo", "Mo", "Mo", "Mo", "Mo", "Mo", "Mo", "Mo", "Mo", "Mo", "Mo", "Mo", "Mo", "Mo", "Mo", "Mo", "Mo", "Mo", "Mo", "Mo", "Mo", "Mo", "Mo", "Mo", "Mo", "Mo", "Mo", "Mo", "Mo", "Mo", "Mo", "Mo", "Mo", "Mo", "Mo", "Mo", "Mo", "Mo", "Mo", "Mo", "Mo", "Mo", "Mo", "Mo", "Mo", "Mo", "Mo", "Mo", "Mo", "Mo", "Mo"], "cell": [[9.4533, 0.0, 0.0], [0.0, 9.964653, 0.0], [0.0, 0.0, 18.447028]], "positions": [[1.549883, 3.24007, 14.532134], [3.215695, 1.246256, 15.455107], [3.214165, 4.261949, 16.458427], [1.641382, 2.252429, 17.458154], [0.071117, 0.272238, 18.438508], [3.194723, 3.274148, 0.974804], [1.654385, 1.280014, 1.988921], [1.550115, 4.2533, 2.90927], [3.570912, 2.160468, 4.117133], [1.970194, 0.285784, 13.334311], [2.39059, 3.229884, 12.139462], [0.718706, 1.23399, 11.219466], [3.876508, 4.239567, 10.211444], [2.296628, 2.23207, 9.209266], [0.720251, 0.251999, 8.236883], [3.875993, 3.223814, 7.227666], [2.294145, 1.250963, 6.223563], [2.398394, 4.232507, 5.297694], [3.126469, 8.223855, 14.53484], [4.791564, 6.229663, 15.452631], [4.788608, 9.243657, 16.461864], [3.215972, 7.24034, 17.466942], [1.637318, 5.265887, 18.433354], [4.782103, 8.246175, 0.996269], [3.226821, 6.260974, 2.007958], [3.113503, 9.257888, 2.934119], [5.12203, 7.198831, 4.10989], [3.545315, 5.267439, 13.336025], [3.966798, 8.211433, 12.140996], [2.29491, 6.214771, 11.219118], [5.451664, 9.22318, 10.215008], [3.872637, 7.213112, 9.21366], [2.298438, 5.230866, 8.233165], [5.451535, 8.20557, 7.239098], [3.873558, 6.230008, 6.22937], [3.947095, 9.204803, 5.327433], [4.700514, 3.240267, 14.53625], [6.365634, 1.247034, 15.451697], [6.36447, 4.260135, 16.460074], [4.792504, 2.253177, 17.464934], [3.215135, 0.272965, 18.43247], [6.370271, 3.259016, 0.980303], [4.786551, 1.304265, 1.945408], [4.699752, 4.225802, 2.90202], [6.691892, 2.210297, 4.122568], [5.120298, 0.286492, 13.336651], [5.541203, 3.229792, 12.140293], [3.869916, 1.233728, 11.219976], [7.027242, 4.240137, 10.211744], [5.448168, 2.232015, 9.208679], [3.872529, 0.251329, 8.238507], [7.026904, 3.226365, 7.229124], [5.441589, 1.248443, 6.221445], [5.540834, 4.241375, 5.297623], [6.275765, 8.223357, 14.534328], [7.942683, 6.229328, 15.448455], [7.942472, 9.238029, 16.455146], [6.366355, 7.237073, 17.465046], [4.792852, 5.260439, 18.439486], [7.931504, 8.23778, 1.000676], [6.369324, 6.263869, 2.004616], [6.232848, 9.272406, 2.927759], [8.270744, 7.197793, 4.111305], [6.695067, 5.267921, 13.336049], [7.117533, 8.211936, 12.140854], [5.445895, 6.215114, 11.218756], [8.602346, 9.223924, 10.212797], [7.024226, 7.213975, 9.211929], [5.449518, 5.231022, 8.233767], [8.6, 8.207647, 7.234201], [7.024599, 6.235176, 6.225414], [7.10565, 9.218977, 5.301966], [7.849921, 3.240752, 14.532162], [0.064478, 1.246719, 15.450299], [0.062478, 4.260875, 16.458011], [7.942185, 2.253267, 17.458843], [6.385859, 0.263806, 18.417037], [0.057448, 3.24807, 0.989001], [7.931352, 1.277806, 1.986788], [7.844973, 4.252864, 2.910266], [0.397034, 2.213857, 4.107001], [8.271774, 0.286144, 13.334071], [8.692068, 3.229514, 12.13863], [7.020795, 1.233786, 11.218863], [0.724948, 4.240003, 10.211323], [8.599015, 2.232677, 9.208011], [7.023771, 0.251824, 8.234375], [0.725529, 3.225644, 7.228374], [8.594308, 1.252251, 6.219659], [8.694089, 4.243873, 5.305326], [-0.0243, 8.22272, 14.535247], [1.64133, 6.228858, 15.44735], [1.633203, 9.237392, 16.453469], [0.064153, 7.234937, 17.4635], [7.946529, 5.265023, 18.43333], [1.634846, 8.237446, 0.998479], [0.069543, 6.259583, 1.999661], [-0.040674, 9.251574, 2.919846], [1.968779, 7.198026, 4.112803], [0.393444, 5.267162, 13.33551], [0.815805, 8.211866, 12.14025], [8.596793, 6.21559, 11.218582], [2.300105, 9.223203, 10.214312], [0.720828, 7.213603, 9.212016], [8.60043, 5.232808, 8.233824], [2.295456, 8.203909, 7.23979], [0.724065, 6.232617, 6.22639], [0.806498, 9.220458, 5.313455]]}, "relaxed_by_dft_angstrom": {"symbols": ["Mo", "Mo", "Mo", "Mo", "Mo", "Mo", "Mo", "Mo", "Mo", "Mo", "Mo", "Mo", "Mo", "Mo", "Mo", "Mo", "Mo", "Mo", "Mo", "Mo", "Mo", "Mo", "Mo", "Mo", "Mo", "Mo", "Mo", "Mo", "Mo", "Mo", "Mo", "Mo", "Mo", "Mo", "Mo", "Mo", "Mo", "Mo", "Mo", "Mo", "Mo", "Mo", "Os", "Mo", "Mo", "Mo", "Mo", "Mo", "Mo", "Mo", "Mo", "Mo", "Mo", "Mo", "Mo", "Mo", "Mo", "Mo", "Mo", "Mo", "Mo", "Mo", "Mo", "Mo", "Mo", "Mo", "Mo", "Mo", "Mo", "Mo", "Mo", "Mo", "Mo", "Mo", "Mo", "Mo", "Mo", "Mo", "Mo", "Mo", "Mo", "Mo", "Mo", "Mo", "Mo", "Mo", "Mo", "Mo", "Mo", "Mo", "Mo", "Mo", "Mo", "Mo", "Mo", "Mo", "Mo", "Mo", "Mo", "Mo", "Mo", "Mo", "Mo", "Mo", "Mo", "Mo", "Mo", "Mo"], "cell": [[9.4533, 0.0, 0.0], [0.0, 9.964653, 0.0], [0.0, 0.0, 18.447028]], "positions": [[1.546546, 3.24361, 14.529645], [3.214284, 1.248999, 15.456686], [3.210523, 4.264751, 16.45723], [1.637911, 2.258145, 17.456493], [0.070941, 0.275496, 18.437236], [3.191547, 3.278847, 0.976939], [1.664914, 1.284539, 1.987165], [1.550245, 4.252491, 2.912899], [3.594248, 2.124403, 4.126325], [1.969606, 0.289751, 13.332365], [2.393107, 3.231276, 12.141104], [0.717009, 1.233306, 11.218828], [3.878875, 4.238978, 10.21167], [2.29862, 2.230809, 9.210356], [0.721972, 0.249765, 8.238763], [3.878978, 3.222625, 7.226682], [2.291805, 1.246897, 6.228343], [2.40157, 4.21753, 5.288961], [3.125573, 8.226537, 14.534266], [4.793396, 6.23252, 15.452272], [4.785406, 9.246413, 16.459976], [3.210487, 7.243668, 17.466616], [1.63493, 5.268518, 18.4359], [4.781509, 8.257636, 0.998717], [3.2284, 6.260677, 2.006843], [3.115288, 9.256235, 2.939826], [5.11932, 7.201363, 4.102641], [3.542324, 5.271773, 13.335824], [3.969165, 8.211634, 12.143337], [2.29307, 6.212801, 11.217009], [5.453566, 9.22237, 10.217457], [3.874568, 7.211239, 9.214497], [2.300487, 5.230161, 8.228206], [5.452604, 8.203417, 7.241269], [3.870196, 6.226997, 6.227431], [3.947504, 9.201654, 5.332587], [4.69731, 3.242141, 14.535731], [6.364947, 1.249794, 15.452255], [6.360971, 4.261159, 16.458351], [4.79064, 2.257762, 17.463115], [3.214099, 0.279294, 18.437652], [6.367447, 3.259897, 0.98397], [4.80342, 1.315593, 1.915802], [4.695657, 4.208283, 2.900456], [6.691787, 2.19774, 4.116251], [5.118751, 0.288201, 13.334942], [5.543304, 3.232225, 12.141802], [3.868294, 1.23303, 11.219946], [7.029122, 4.238697, 10.212741], [5.450463, 2.232111, 9.21078], [3.874142, 0.249066, 8.240667], [7.030311, 3.226895, 7.230455], [5.440756, 1.24609, 6.230455], [5.539903, 4.238842, 5.297658], [6.275976, 8.226471, 14.533001], [7.94417, 6.23225, 15.448352], [7.939107, 9.241379, 16.454402], [6.360998, 7.239037, 17.464469], [4.789005, 5.269387, 18.441193], [7.928456, 8.241493, 1.003491], [6.370464, 6.263528, 2.004176], [6.22388, 9.273504, 2.942345], [8.273888, 7.195616, 4.114496], [6.691829, 5.271448, 13.334907], [7.119727, 8.211409, 12.142433], [5.444631, 6.213321, 11.216146], [8.604378, 9.222785, 10.21421], [7.026376, 7.212821, 9.212033], [5.451256, 5.229965, 8.231716], [8.602915, 8.205637, 7.235053], [7.020589, 6.232712, 6.224638], [7.098907, 9.217058, 5.30388], [7.846407, 3.244271, 14.529858], [0.064371, 1.249501, 15.449071], [0.0586, 4.263459, 16.4561], [7.93917, 2.257137, 17.457679], [6.384528, 0.264058, 18.416956], [0.052274, 3.250001, 0.986791], [7.933602, 1.278449, 1.981892], [7.845224, 4.247896, 2.911999], [0.404726, 2.208013, 4.105937], [8.27056, 0.286572, 13.330761], [8.69544, 3.231464, 12.140147], [7.019125, 1.233091, 11.219006], [0.727181, 4.238731, 10.211507], [8.601873, 2.232222, 9.209295], [7.027069, 0.251295, 8.236829], [0.729688, 3.2244, 7.226436], [8.593875, 1.251216, 6.2221], [8.69712, 4.236861, 5.301169], [-0.024879, 8.226232, 14.537716], [1.643073, 6.230148, 15.448924], [1.629915, 9.239826, 16.451707], [0.060581, 7.237719, 17.465128], [7.945, 5.269581, 18.434477], [1.635024, 8.240339, 1.000038], [0.07023, 6.260413, 1.998894], [-0.039944, 9.248198, 2.920552], [1.965839, 7.197863, 4.115601], [0.390949, 5.273399, 13.335677], [0.818178, 8.212537, 12.144218], [8.595107, 6.213267, 11.215035], [2.301066, 9.221821, 10.216281], [0.723924, 7.211524, 9.211776], [8.6037, 5.231734, 8.229627], [2.296728, 8.202093, 7.238944], [0.720426, 6.229934, 6.223573], [0.799648, 9.219073, 5.314086]]}}, {"cell": "Σ5(310) tilt boundary with one Os", "site": "in place of one Mo, 0.1 Å from site 1, 14 neighbours at 2.60–3.34 Å and the next at 4.11", "energy_from_the_grain_eV": -0.338, "k_mesh": [4, 3, 2], "energy_eV": -542908.586830962, "stress_GPa": [[3.6612, -0.0, 0.1132], [-0.0, 2.2881, -0.0], [0.1132, -0.0, 0.6728]], "total_site_moment_bohr_magnetons": 0.0, "start_made_by": "relaxation in the learned potential PET-OMat", "start_angstrom": {"symbols": ["Mo", "Mo", "Mo", "Mo", "Mo", "Mo", "Mo", "Mo", "Mo", "Mo", "Mo", "Mo", "Mo", "Mo", "Mo", "Mo", "Mo", "Mo", "Mo", "Mo", "Mo", "Mo", "Mo", "Mo", "Mo", "Mo", "Mo", "Mo", "Mo", "Mo", "Mo", "Mo", "Mo", "Mo", "Mo", "Mo", "Mo", "Mo", "Mo", "Mo", "Mo", "Mo", "Mo", "Mo", "Os", "Mo", "Mo", "Mo", "Mo", "Mo", "Mo", "Mo", "Mo", "Mo", "Mo", "Mo", "Mo", "Mo", "Mo", "Mo", "Mo", "Mo", "Mo", "Mo", "Mo", "Mo", "Mo", "Mo", "Mo", "Mo", "Mo", "Mo", "Mo", "Mo", "Mo", "Mo", "Mo", "Mo", "Mo", "Mo", "Mo", "Mo", "Mo", "Mo", "Mo", "Mo", "Mo", "Mo", "Mo", "Mo", "Mo", "Mo", "Mo", "Mo", "Mo", "Mo", "Mo", "Mo", "Mo", "Mo", "Mo", "Mo", "Mo", "Mo", "Mo", "Mo", "Mo", "Mo"], "cell": [[9.4533, 0.0, 0.0], [0.0, 9.964653, 0.0], [0.0, 0.0, 18.447028]], "positions": [[1.549483, 3.234136, 14.532317], [3.219766, 1.238802, 15.449329], [3.216108, 4.247992, 16.459625], [1.643942, 2.241793, 17.460872], [0.076505, 0.258814, 18.427254], [3.215508, 3.23546, 0.993533], [1.647707, 1.267144, 1.999362], [1.552671, 4.249759, 2.915319], [3.565048, 2.222145, 4.123158], [1.968191, 0.282921, 13.334998], [2.3869, 3.234136, 12.137679], [0.716616, 1.238802, 11.220665], [3.872199, 4.247661, 10.209503], [2.292442, 2.241793, 9.209123], [0.716152, 0.25997, 8.238338], [3.876707, 3.237257, 7.22702], [2.288675, 1.267144, 6.223604], [2.383712, 4.249759, 5.307648], [3.12544, 8.215009, 14.53119], [4.794986, 6.220343, 15.451881], [4.791422, 9.231015, 16.459109], [3.219385, 7.223217, 17.459728], [1.643647, 5.243935, 18.437773], [4.792815, 8.224378, 0.993588], [3.22285, 6.249617, 1.999362], [3.129423, 9.240954, 2.914485], [5.12079, 7.205222, 4.112599], [3.544279, 5.265801, 13.335141], [3.963328, 8.214942, 12.138629], [2.292935, 6.220342, 11.218428], [5.447245, 9.23115, 10.211166], [3.868231, 7.221825, 9.209539], [2.292736, 5.243935, 8.232222], [5.446829, 8.224875, 7.230853], [3.863238, 6.249366, 6.222347], [3.960596, 9.238494, 5.315205], [4.701413, 3.233721, 14.5329], [6.370193, 1.238857, 15.452532], [6.366944, 4.248028, 16.461854], [4.795265, 2.24046, 17.465742], [3.220232, 0.25997, 18.431657], [6.366458, 3.242276, 0.992454], [4.800092, 1.272257, 2.009446], [4.701202, 4.255733, 2.914849], [6.694841, 2.165506, 4.111484], [5.119982, 0.283523, 13.335629], [5.5384, 3.233992, 12.136551], [3.868621, 1.239025, 11.221664], [7.022737, 4.248028, 10.20814], [5.442682, 2.24041, 9.204317], [3.859879, 0.258814, 8.242741], [7.023223, 3.242276, 7.230512], [5.444165, 1.266642, 6.214965], [5.550901, 4.250491, 5.300581], [6.276473, 8.215546, 14.53237], [7.945056, 6.219805, 15.453375], [7.942437, 9.23115, 16.458828], [6.370222, 7.224449, 17.462982], [4.795808, 5.244585, 18.438208], [7.942853, 8.224875, 0.992113], [6.377898, 6.249188, 2.00401], [6.277413, 9.246497, 2.917156], [8.268892, 7.205222, 4.110368], [6.694841, 5.266055, 13.334998], [7.113211, 8.215546, 12.137625], [5.444627, 6.219805, 11.216619], [8.59826, 9.231015, 10.210886], [7.019462, 7.224449, 9.207013], [5.443711, 5.24361, 8.226895], [8.596867, 8.224378, 7.229378], [7.011785, 6.249188, 6.218956], [7.11227, 9.246497, 5.305811], [7.851283, 3.233992, 14.533444], [0.067762, 1.239025, 15.44833], [0.064182, 4.247661, 16.460491], [7.947002, 2.24041, 17.465679], [6.374992, 0.263877, 18.439989], [0.059675, 3.237257, 0.995947], [7.945518, 1.266642, 2.008001], [7.838783, 4.250491, 2.922386], [0.371335, 2.222145, 4.09981], [8.269701, 0.283523, 13.334366], [8.688271, 3.233721, 12.137095], [7.01949, 1.238857, 11.217462], [0.720273, 4.247992, 10.210369], [8.594418, 2.24046, 9.204253], [7.014691, 0.263877, 8.230006], [0.720874, 3.23546, 7.229433], [8.589591, 1.272257, 6.21352], [8.688482, 4.255733, 5.308118], [-0.026945, 8.214942, 14.531366], [1.643448, 6.220342, 15.451567], [1.639943, 9.231038, 16.458608], [0.068153, 7.221825, 17.460456], [7.945973, 5.24361, 18.4431], [1.641932, 8.219023, 0.989394], [0.073145, 6.249366, 2.000619], [-0.024212, 9.238494, 2.907762], [1.968191, 7.205424, 4.111484], [0.392104, 5.265801, 13.334854], [0.810944, 8.215009, 12.138805], [8.594697, 6.220343, 11.218113], [2.296438, 9.231038, 10.211386], [0.716999, 7.223217, 9.210267], [8.593875, 5.244585, 8.231787], [2.29445, 8.219023, 7.233572], [0.713532, 6.249617, 6.223604], [0.80696, 9.240954, 5.308482]]}, "relaxed_by_dft_angstrom": {"symbols": ["Mo", "Mo", "Mo", "Mo", "Mo", "Mo", "Mo", "Mo", "Mo", "Mo", "Mo", "Mo", "Mo", "Mo", "Mo", "Mo", "Mo", "Mo", "Mo", "Mo", "Mo", "Mo", "Mo", "Mo", "Mo", "Mo", "Mo", "Mo", "Mo", "Mo", "Mo", "Mo", "Mo", "Mo", "Mo", "Mo", "Mo", "Mo", "Mo", "Mo", "Mo", "Mo", "Mo", "Mo", "Os", "Mo", "Mo", "Mo", "Mo", "Mo", "Mo", "Mo", "Mo", "Mo", "Mo", "Mo", "Mo", "Mo", "Mo", "Mo", "Mo", "Mo", "Mo", "Mo", "Mo", "Mo", "Mo", "Mo", "Mo", "Mo", "Mo", "Mo", "Mo", "Mo", "Mo", "Mo", "Mo", "Mo", "Mo", "Mo", "Mo", "Mo", "Mo", "Mo", "Mo", "Mo", "Mo", "Mo", "Mo", "Mo", "Mo", "Mo", "Mo", "Mo", "Mo", "Mo", "Mo", "Mo", "Mo", "Mo", "Mo", "Mo", "Mo", "Mo", "Mo", "Mo", "Mo", "Mo"], "cell": [[9.4533, 0.0, 0.0], [0.0, 9.964653, 0.0], [0.0, 0.0, 18.447028]], "positions": [[1.547693, 3.236378, 14.53248], [3.220739, 1.239535, 15.449184], [3.214458, 4.248674, 16.458744], [1.64276, 2.242613, 17.463171], [0.077081, 0.25802, 18.425885], [3.213063, 3.235664, 0.992968], [1.65507, 1.266048, 2.003015], [1.551525, 4.245583, 2.918558], [3.575059, 2.217929, 4.130472], [1.968191, 0.283409, 13.334997], [2.38869, 3.236378, 12.137514], [0.715644, 1.239535, 11.220811], [3.873605, 4.248757, 10.211452], [2.293623, 2.242613, 9.206824], [0.715333, 0.261419, 8.236408], [3.877536, 3.236285, 7.227609], [2.281313, 1.266048, 6.219952], [2.384857, 4.245583, 5.304408], [3.125263, 8.216534, 14.532163], [4.796686, 6.22159, 15.453508], [4.790315, 9.231834, 16.45826], [3.218737, 7.225051, 17.461265], [1.643401, 5.246714, 18.438871], [4.792493, 8.227528, 0.995722], [3.226487, 6.248037, 1.998876], [3.135326, 9.236703, 2.917023], [5.121224, 7.203892, 4.118572], [3.544641, 5.267759, 13.335027], [3.964781, 8.217116, 12.140503], [2.291643, 6.2221, 11.216262], [5.447777, 9.232424, 10.214344], [3.868777, 7.222137, 9.208764], [2.292981, 5.246714, 8.231124], [5.446673, 8.225172, 7.232525], [3.862753, 6.246795, 6.223178], [3.958567, 9.234432, 5.315798], [4.698927, 3.238289, 14.532918], [6.371569, 1.240409, 15.451972], [6.365969, 4.249771, 16.463458], [4.792326, 2.242037, 17.463514], [3.22105, 0.261419, 18.433587], [6.365292, 3.243881, 0.994229], [4.809615, 1.280947, 2.00455], [4.698504, 4.256761, 2.91754], [6.694841, 2.096293, 4.111483], [5.120439, 0.288087, 13.335812], [5.541229, 3.237891, 12.140429], [3.867064, 1.240356, 11.220512], [7.023714, 4.249771, 10.206537], [5.443565, 2.243416, 9.209885], [3.859301, 0.25802, 8.244109], [7.024391, 3.243881, 7.228738], [5.436917, 1.269933, 6.232351], [5.558013, 4.230356, 5.286868], [6.27469, 8.217505, 14.530544], [7.946476, 6.221561, 15.457761], [7.941906, 9.232424, 16.455651], [6.36915, 7.226455, 17.464217], [4.794546, 5.247643, 18.439644], [7.94301, 8.225172, 0.990442], [6.383373, 6.24609, 2.007977], [6.285543, 9.250384, 2.921442], [8.268459, 7.203892, 4.104394], [6.694841, 5.271999, 13.334997], [7.114993, 8.217505, 12.139451], [5.443207, 6.221561, 11.212233], [8.599368, 9.231834, 10.211735], [7.020533, 7.226455, 9.205778], [5.443929, 5.244955, 8.220644], [8.597189, 8.227528, 7.227244], [7.00631, 6.24609, 6.214989], [7.10414, 9.250384, 5.301525], [7.848454, 3.237891, 14.529566], [0.069319, 1.240356, 15.449483], [0.062777, 4.248757, 16.458543], [7.946118, 2.243416, 17.460109], [6.37646, 0.266873, 18.438869], [0.058847, 3.236285, 0.995358], [7.952766, 1.269933, 1.990616], [7.83167, 4.230356, 2.936099], [0.361324, 2.217929, 4.092495], [8.269243, 0.288087, 13.334183], [8.690756, 3.238289, 12.137077], [7.018114, 1.240409, 11.218023], [0.721924, 4.248674, 10.211251], [8.597357, 2.242037, 9.206481], [7.013223, 0.266873, 8.231126], [0.723319, 3.235664, 7.229999], [8.580068, 1.280947, 6.218417], [8.691178, 4.256761, 5.305427], [-0.028398, 8.217116, 14.529492], [1.64474, 6.2221, 15.453733], [1.639355, 9.231341, 16.458261], [0.067605, 7.222137, 17.461231], [7.945754, 5.244955, 18.449351], [1.641552, 8.220925, 0.991013], [0.07363, 6.246795, 1.999789], [-0.022184, 9.234432, 2.907169], [1.968191, 7.199934, 4.111483], [0.391742, 5.267759, 13.334968], [0.81112, 8.216534, 12.137832], [8.592997, 6.22159, 11.216487], [2.297028, 9.231341, 10.211734], [0.717646, 7.225051, 9.208729], [8.595137, 5.247643, 8.230351], [2.294831, 8.220925, 7.231954], [0.709896, 6.248037, 6.224091], [0.801057, 9.236703, 5.305944]]}}, {"cell": "clean Σ5(210) tilt boundary", "k_mesh": [4, 5, 2], "energy_eV": -417259.3642981963, "stress_GPa": [[2.1112, -0.0, -0.0], [-0.0, 2.8849, 0.6803], [-0.0, 0.6803, 0.0646]], "total_site_moment_bohr_magnetons": 0.0, "start_made_by": "relaxation in the learned potential PET-OMat", "start_angstrom": {"symbols": ["Mo", "Mo", "Mo", "Mo", "Mo", "Mo", "Mo", "Mo", "Mo", "Mo", "Mo", "Mo", "Mo", "Mo", "Mo", "Mo", "Mo", "Mo", "Mo", "Mo", "Mo", "Mo", "Mo", "Mo", "Mo", "Mo", "Mo", "Mo", "Mo", "Mo", "Mo", "Mo", "Mo", "Mo", "Mo", "Mo", "Mo", "Mo", "Mo", "Mo", "Mo", "Mo", "Mo", "Mo", "Mo", "Mo", "Mo", "Mo", "Mo", "Mo", "Mo", "Mo", "Mo", "Mo", "Mo", "Mo", "Mo", "Mo", "Mo", "Mo", "Mo", "Mo", "Mo", "Mo", "Mo", "Mo", "Mo", "Mo", "Mo", "Mo", "Mo", "Mo", "Mo", "Mo", "Mo", "Mo", "Mo", "Mo", "Mo", "Mo", "Mo", "Mo", "Mo", "Mo"], "cell": [[9.4533, 0.0, 0.0], [0.0, 7.046074, -0.0], [0.0, -3.053299, 20.233088]], "positions": [[2.997783, 3.640136, 15.778866], [1.420515, 1.489416, 16.31053], [2.972782, -0.55738, 17.06934], [1.408091, 4.330616, 17.81642], [2.986838, 2.212335, 18.487894], [1.411616, 0.116367, 19.184777], [2.984653, -1.9943, 19.892651], [1.409103, 5.977842, 0.371061], [2.987166, 3.867176, 1.078935], [1.411288, 1.771207, 1.775817], [2.983641, -0.347074, 2.447291], [1.397232, 4.540922, 3.194372], [2.996065, 2.494126, 3.953182], [1.422233, 0.343406, 4.484846], [1.345103, -1.209489, 15.034734], [1.476311, 3.193314, 13.77445], [9.368434, 0.974636, 13.608447], [1.586668, -1.137845, 12.573951], [9.403434, 3.758377, 11.776877], [1.529087, 1.619054, 11.233586], [9.423526, -0.430827, 10.546249], [1.545776, 4.414369, 9.717463], [9.406837, 2.364488, 9.030125], [1.525684, 0.225165, 8.486834], [0.011118, 5.121387, 7.689761], [1.490684, 3.008906, 6.655264], [9.354061, 0.790228, 6.489261], [2.920653, 5.193031, 5.228978], [6.148883, 3.640136, 15.778866], [4.571615, 1.489416, 16.31053], [6.123882, -0.55738, 17.06934], [4.559191, 4.330616, 17.81642], [6.137938, 2.212335, 18.487894], [4.562716, 0.116367, 19.184777], [6.135753, -1.9943, 19.892651], [4.560203, 5.977842, 0.371061], [6.138266, 3.867176, 1.078935], [4.562388, 1.771207, 1.775817], [6.134741, -0.347074, 2.447291], [4.548332, 4.540922, 3.194372], [6.147165, 2.494126, 3.953182], [4.573333, 0.343406, 4.484846], [4.496203, -1.209489, 15.034734], [4.627411, 3.193314, 13.77445], [3.066234, 0.974636, 13.608447], [4.737768, -1.137845, 12.573951], [3.101234, 3.758377, 11.776877], [4.680187, 1.619054, 11.233586], [3.121326, -0.430827, 10.546249], [4.696876, 4.414369, 9.717463], [3.104637, 2.364488, 9.030125], [4.676784, 0.225165, 8.486834], [3.162218, 5.121387, 7.689761], [4.641784, 3.008906, 6.655264], [3.051861, 0.790228, 6.489261], [6.071753, 5.193031, 5.228978], [9.299983, 3.640136, 15.778866], [7.722715, 1.489416, 16.31053], [9.274982, -0.55738, 17.06934], [7.710291, 4.330616, 17.81642], [9.289038, 2.212335, 18.487894], [7.713816, 0.116367, 19.184777], [9.286853, -1.9943, 19.892651], [7.711303, 5.977842, 0.371061], [9.289366, 3.867176, 1.078935], [7.713488, 1.771207, 1.775817], [9.285841, -0.347074, 2.447291], [7.699432, 4.540922, 3.194372], [9.298265, 2.494126, 3.953182], [7.724433, 0.343406, 4.484846], [7.647303, -1.209489, 15.034734], [7.778511, 3.193314, 13.77445], [6.217334, 0.974636, 13.608447], [7.888868, -1.137845, 12.573951], [6.252334, 3.758377, 11.776877], [7.831287, 1.619054, 11.233586], [6.272426, -0.430827, 10.546249], [7.847976, 4.414369, 9.717463], [6.255737, 2.364488, 9.030125], [7.827884, 0.225165, 8.486834], [6.313318, 5.121387, 7.689761], [7.792884, 3.008906, 6.655264], [6.202961, 0.790228, 6.489261], [9.222853, 5.193031, 5.228978]]}, "relaxed_by_dft_angstrom": {"symbols": ["Mo", "Mo", "Mo", "Mo", "Mo", "Mo", "Mo", "Mo", "Mo", "Mo", "Mo", "Mo", "Mo", "Mo", "Mo", "Mo", "Mo", "Mo", "Mo", "Mo", "Mo", "Mo", "Mo", "Mo", "Mo", "Mo", "Mo", "Mo", "Mo", "Mo", "Mo", "Mo", "Mo", "Mo", "Mo", "Mo", "Mo", "Mo", "Mo", "Mo", "Mo", "Mo", "Mo", "Mo", "Mo", "Mo", "Mo", "Mo", "Mo", "Mo", "Mo", "Mo", "Mo", "Mo", "Mo", "Mo", "Mo", "Mo", "Mo", "Mo", "Mo", "Mo", "Mo", "Mo", "Mo", "Mo", "Mo", "Mo", "Mo", "Mo", "Mo", "Mo", "Mo", "Mo", "Mo", "Mo", "Mo", "Mo", "Mo", "Mo", "Mo", "Mo", "Mo", "Mo"], "cell": [[9.4533, 0.0, 0.0], [0.0, 7.046074, 0.0], [0.0, -3.053299, 20.233088]], "positions": [[2.954539, 3.603822, 15.80185], [1.395892, 1.450351, 16.31299], [2.915157, -0.58458, 17.067866], [1.364966, 4.325785, 17.814678], [2.950247, 2.198098, 18.488725], [1.375812, 0.106427, 19.184645], [2.944017, -1.994581, 19.902513], [1.368467, 5.978123, 0.361198], [2.951362, 3.877115, 1.079066], [1.374697, 1.785444, 1.774987], [2.940516, -0.342243, 2.449033], [1.339607, 4.568123, 3.195846], [2.971442, 2.533191, 3.950722], [1.378989, 0.37972, 4.461862], [1.226199, -1.214053, 15.004457], [1.498674, 3.257589, 13.785637], [9.393061, 1.011698, 13.588055], [1.709827, -1.13447, 12.574357], [9.481789, 3.753177, 11.771745], [1.596245, 1.622353, 11.228971], [9.508416, -0.436899, 10.548384], [1.630666, 4.420441, 9.715327], [9.473995, 2.361189, 9.034741], [1.604039, 0.230365, 8.491966], [0.134277, 5.118012, 7.689355], [1.515311, 2.971844, 6.675657], [9.376424, 0.725953, 6.478075], [2.801749, 5.197595, 5.259254], [6.105639, 3.603822, 15.80185], [4.546992, 1.450351, 16.31299], [6.066257, -0.58458, 17.067866], [4.516066, 4.325785, 17.814678], [6.101347, 2.198098, 18.488725], [4.526912, 0.106427, 19.184645], [6.095117, -1.994581, 19.902513], [4.519567, 5.978123, 0.361198], [6.102462, 3.877115, 1.079066], [4.525797, 1.785444, 1.774987], [6.091616, -0.342243, 2.449033], [4.490707, 4.568123, 3.195846], [6.122542, 2.533191, 3.950722], [4.530089, 0.37972, 4.461862], [4.377299, -1.214053, 15.004457], [4.649774, 3.257589, 13.785637], [3.090861, 1.011698, 13.588055], [4.860927, -1.13447, 12.574357], [3.179589, 3.753177, 11.771745], [4.747345, 1.622353, 11.228971], [3.206216, -0.436899, 10.548384], [4.781766, 4.420441, 9.715327], [3.171795, 2.361189, 9.034741], [4.755139, 0.230365, 8.491966], [3.285377, 5.118012, 7.689355], [4.666411, 2.971844, 6.675657], [3.074224, 0.725953, 6.478075], [5.952849, 5.197595, 5.259254], [9.256739, 3.603822, 15.80185], [7.698092, 1.450351, 16.31299], [9.217357, -0.58458, 17.067866], [7.667166, 4.325785, 17.814678], [9.252447, 2.198098, 18.488725], [7.678012, 0.106427, 19.184645], [9.246217, -1.994581, 19.902513], [7.670667, 5.978123, 0.361198], [9.253562, 3.877115, 1.079066], [7.676897, 1.785444, 1.774987], [9.242716, -0.342243, 2.449033], [7.641807, 4.568123, 3.195846], [9.273642, 2.533191, 3.950722], [7.681189, 0.37972, 4.461862], [7.528399, -1.214053, 15.004457], [7.800874, 3.257589, 13.785637], [6.241961, 1.011698, 13.588055], [8.012027, -1.13447, 12.574357], [6.330689, 3.753177, 11.771745], [7.898445, 1.622353, 11.228971], [6.357316, -0.436899, 10.548384], [7.932866, 4.420441, 9.715327], [6.322895, 2.361189, 9.034741], [7.906239, 0.230365, 8.491966], [6.436477, 5.118012, 7.689355], [7.817511, 2.971844, 6.675657], [6.225324, 0.725953, 6.478075], [9.103949, 5.197595, 5.259254]]}}, {"cell": "Σ5(210) tilt boundary with one Os", "site": "in place of one Mo, 0.2 Å from site 1, 12 neighbours at 2.52–3.13 Å and the next at 4.18", "energy_from_the_grain_eV": -1.27, "k_mesh": [4, 5, 2], "energy_eV": -423690.17783558485, "stress_GPa": [[2.5573, 0.0413, -0.0763], [0.0413, 2.9083, 0.323], [-0.0763, 0.323, 0.487]], "total_site_moment_bohr_magnetons": 0.0, "start_made_by": "relaxation in the learned potential PET-OMat", "start_angstrom": {"symbols": ["Mo", "Mo", "Mo", "Mo", "Mo", "Mo", "Mo", "Mo", "Mo", "Mo", "Mo", "Mo", "Mo", "Mo", "Mo", "Mo", "Mo", "Mo", "Mo", "Mo", "Mo", "Mo", "Mo", "Mo", "Mo", "Mo", "Os", "Mo", "Mo", "Mo", "Mo", "Mo", "Mo", "Mo", "Mo", "Mo", "Mo", "Mo", "Mo", "Mo", "Mo", "Mo", "Mo", "Mo", "Mo", "Mo", "Mo", "Mo", "Mo", "Mo", "Mo", "Mo", "Mo", "Mo", "Mo", "Mo", "Mo", "Mo", "Mo", "Mo", "Mo", "Mo", "Mo", "Mo", "Mo", "Mo", "Mo", "Mo", "Mo", "Mo", "Mo", "Mo", "Mo", "Mo", "Mo", "Mo", "Mo", "Mo", "Mo", "Mo", "Mo", "Mo", "Mo", "Mo"], "cell": [[9.4533, 0.0, 0.0], [0.0, 7.046074, 0.0], [0.0, -3.053299, 20.233088]], "positions": [[2.953437, 3.583803, 15.8156], [1.394666, 1.428502, 16.319822], [2.909067, -0.611118, 17.081617], [1.36084, 4.299757, 17.827715], [2.94652, 2.170096, 18.497297], [1.371361, 0.078459, 19.19671], [2.939106, -2.024062, 19.914514], [1.363172, 5.944612, 0.376697], [2.945528, 3.845994, 1.085878], [1.370048, 1.748151, 1.791461], [2.93965, -0.37628, 2.454046], [1.33225, 4.534423, 3.216905], [2.957157, 2.492728, 3.946106], [1.374365, 0.340847, 4.495139], [1.213011, -1.220493, 15.007491], [1.507159, 3.267802, 13.79162], [9.404712, 1.024324, 13.575125], [1.724927, -1.113335, 12.579886], [9.496995, 3.772882, 11.774645], [1.608801, 1.645927, 11.223816], [9.524525, -0.403583, 10.546603], [1.645233, 4.451305, 9.716933], [9.484662, 2.398906, 9.010484], [1.61477, 0.264375, 8.485827], [0.156392, 5.192, 7.727559], [1.498063, 3.065067, 6.710163], [9.372445, 0.847391, 6.487847], [2.792353, 5.194909, 5.258041], [6.10558, 3.584939, 15.815833], [4.545745, 1.429421, 16.318695], [6.061414, -0.610328, 17.079802], [4.513221, 4.300288, 17.827027], [6.098964, 2.169337, 18.49758], [4.52436, 0.080311, 19.19588], [6.090444, -2.026037, 19.91099], [4.51461, 5.947066, 0.377976], [6.097691, 3.845286, 1.089567], [4.519805, 1.751051, 1.785002], [6.080134, -0.376506, 2.457497], [4.485443, 4.534959, 3.20998], [6.119033, 2.497618, 3.946274], [4.528585, 0.352959, 4.492795], [4.362451, -1.219384, 15.009235], [4.658415, 3.268215, 13.793279], [3.100915, 1.024273, 13.60013], [4.879703, -1.1165, 12.577916], [3.192489, 3.774294, 11.781836], [4.760175, 1.642644, 11.236211], [3.227977, -0.414146, 10.557787], [4.800093, 4.444624, 9.725729], [3.180242, 2.391001, 9.04284], [4.766146, 0.261384, 8.487387], [3.315509, 5.172697, 7.703633], [4.671701, 3.014754, 6.720407], [3.06411, 0.797103, 6.485527], [5.928528, 5.216089, 5.281111], [9.256316, 3.583317, 15.816734], [7.697049, 1.429304, 16.321064], [9.211651, -0.611368, 17.082159], [7.664169, 4.300739, 17.82799], [9.248688, 2.168534, 18.500336], [7.675096, 0.07749, 19.199153], [9.242181, -2.026218, 19.915553], [7.666154, 5.945493, 0.377487], [9.246614, 3.84536, 1.097981], [7.671479, 1.747937, 1.7928], [9.238122, -0.367568, 2.47302], [7.637881, 4.535679, 3.230286], [9.268621, 2.499473, 3.961933], [7.678116, 0.337323, 4.492742], [7.516605, -1.218831, 15.006105], [7.811121, 3.267217, 13.792722], [6.253464, 1.024255, 13.596809], [8.032692, -1.118279, 12.577128], [6.343903, 3.770408, 11.781641], [7.914, 1.643481, 11.225764], [6.369105, -0.413243, 10.563503], [7.952763, 4.445251, 9.724109], [6.346761, 2.384965, 9.03597], [7.917307, 0.259001, 8.491007], [6.465729, 5.162578, 7.722519], [7.811249, 3.092401, 6.264646], [6.245982, 0.801229, 6.490946], [9.1037, 5.227673, 5.272199]]}, "relaxed_by_dft_angstrom": {"symbols": ["Mo", "Mo", "Mo", "Mo", "Mo", "Mo", "Mo", "Mo", "Mo", "Mo", "Mo", "Mo", "Mo", "Mo", "Mo", "Mo", "Mo", "Mo", "Mo", "Mo", "Mo", "Mo", "Mo", "Mo", "Mo", "Mo", "Os", "Mo", "Mo", "Mo", "Mo", "Mo", "Mo", "Mo", "Mo", "Mo", "Mo", "Mo", "Mo", "Mo", "Mo", "Mo", "Mo", "Mo", "Mo", "Mo", "Mo", "Mo", "Mo", "Mo", "Mo", "Mo", "Mo", "Mo", "Mo", "Mo", "Mo", "Mo", "Mo", "Mo", "Mo", "Mo", "Mo", "Mo", "Mo", "Mo", "Mo", "Mo", "Mo", "Mo", "Mo", "Mo", "Mo", "Mo", "Mo", "Mo", "Mo", "Mo", "Mo", "Mo", "Mo", "Mo", "Mo", "Mo"], "cell": [[9.4533, 0.0, 0.0], [0.0, 7.046074, 0.0], [0.0, -3.053299, 20.233088]], "positions": [[2.954566, 3.572607, 15.819524], [1.389807, 1.417504, 16.316349], [2.898754, -0.619265, 17.079128], [1.353008, 4.289638, 17.830415], [2.936724, 2.159982, 18.499846], [1.360788, 0.06761, 19.193429], [2.926214, -2.035449, 19.912639], [1.352768, 5.931731, 0.378843], [2.931349, 3.834241, 1.088163], [1.357073, 1.73, 1.788923], [2.928008, -0.38581, 2.461783], [1.325436, 4.512918, 3.221256], [2.939495, 2.465833, 3.941741], [1.369015, 0.311524, 4.509955], [1.204535, -1.23951, 15.00411], [1.524508, 3.256006, 13.791903], [9.405505, 1.024784, 13.573119], [1.722908, -1.097904, 12.578993], [9.511516, 3.796946, 11.775898], [1.627592, 1.662496, 11.221462], [9.536402, -0.386125, 10.546724], [1.668365, 4.465506, 9.716725], [9.504561, 2.426666, 9.013526], [1.62309, 0.284276, 8.483663], [0.178472, 5.217969, 7.721048], [1.499329, 3.07279, 6.691781], [9.380687, 0.912868, 6.492927], [2.794618, 5.178691, 5.257324], [6.108228, 3.57546, 15.822304], [4.54051, 1.421423, 16.317841], [6.052132, -0.616678, 17.074978], [4.505293, 4.292296, 17.831341], [6.087656, 2.159336, 18.501472], [4.513267, 0.071071, 19.195382], [6.07636, -2.036077, 19.910115], [4.503328, 5.933858, 0.381827], [6.082546, 3.833509, 1.091423], [4.508115, 1.737795, 1.784593], [6.073119, -0.383678, 2.465603], [4.483947, 4.518358, 3.220177], [6.100004, 2.474193, 3.951612], [4.519485, 0.332233, 4.49691], [4.360833, -1.238356, 15.005318], [4.678225, 3.259047, 13.794429], [3.106216, 1.022432, 13.59401], [4.877913, -1.102987, 12.5763], [3.208791, 3.800426, 11.790828], [4.777073, 1.659906, 11.236549], [3.237929, -0.390686, 10.556303], [4.816604, 4.461122, 9.728068], [3.202217, 2.417803, 9.042043], [4.777743, 0.277757, 8.491278], [3.32834, 5.19946, 7.702229], [4.679642, 3.044836, 6.704452], [3.057669, 0.844798, 6.490173], [5.9298, 5.217899, 5.279203], [9.257335, 3.57069, 15.821382], [7.69219, 1.419309, 16.321408], [9.201801, -0.618917, 17.078974], [7.656454, 4.291269, 17.832573], [9.238294, 2.157691, 18.504738], [7.663315, 0.06681, 19.200747], [9.229908, -2.035227, 19.913541], [7.653984, 5.934569, 0.382078], [9.232352, 3.831523, 1.102713], [7.65639, 1.733479, 1.795269], [9.229391, -0.3802, 2.472299], [7.63176, 4.516564, 3.236692], [9.251586, 2.470001, 3.960681], [7.675726, 0.314275, 4.506033], [7.515847, -1.235878, 15.002288], [7.828447, 3.253971, 13.795323], [6.257118, 1.025326, 13.584963], [8.029343, -1.106069, 12.569607], [6.359723, 3.79617, 11.788206], [7.929776, 1.661166, 11.222327], [6.381629, -0.391624, 10.556146], [7.971422, 4.460291, 9.711813], [6.358885, 2.402666, 9.03715], [7.932762, 0.27961, 8.479986], [6.476778, 5.180736, 7.714457], [7.809488, 3.09787, 6.260912], [6.249059, 0.834184, 6.499973], [9.112371, 5.229068, 5.257546]]}}, {"cell": "Σ5(210) tilt boundary with one Os", "site": "in place of one Mo, 0.2 Å from site 4, 12 neighbours at 2.50–3.21 Å and the next at 3.79", "energy_from_the_grain_eV": -0.997, "k_mesh": [4, 5, 2], "energy_eV": -423689.907357844, "stress_GPa": [[2.4338, 0.0483, 0.0988], [0.0483, 3.0879, 0.3137], [0.0988, 0.3137, 0.1124]], "total_site_moment_bohr_magnetons": 0.0, "start_made_by": "relaxation in the learned potential PET-OMat", "start_angstrom": {"symbols": ["Mo", "Mo", "Mo", "Mo", "Mo", "Mo", "Mo", "Mo", "Mo", "Mo", "Mo", "Mo", "Mo", "Mo", "Mo", "Mo", "Mo", "Mo", "Mo", "Mo", "Mo", "Mo", "Mo", "Mo", "Os", "Mo", "Mo", "Mo", "Mo", "Mo", "Mo", "Mo", "Mo", "Mo", "Mo", "Mo", "Mo", "Mo", "Mo", "Mo", "Mo", "Mo", "Mo", "Mo", "Mo", "Mo", "Mo", "Mo", "Mo", "Mo", "Mo", "Mo", "Mo", "Mo", "Mo", "Mo", "Mo", "Mo", "Mo", "Mo", "Mo", "Mo", "Mo", "Mo", "Mo", "Mo", "Mo", "Mo", "Mo", "Mo", "Mo", "Mo", "Mo", "Mo", "Mo", "Mo", "Mo", "Mo", "Mo", "Mo", "Mo", "Mo", "Mo", "Mo"], "cell": [[9.4533, 0.0, 0.0], [0.0, 7.046074, 0.0], [0.0, -3.053299, 20.233088]], "positions": [[2.989154, 3.580716, 15.820051], [1.43337, 1.425637, 16.320019], [2.975376, -0.615204, 17.086002], [1.414191, 4.292857, 17.831212], [2.995854, 2.163967, 18.500722], [1.420852, 0.071291, 19.199303], [2.992698, -2.031633, 19.916008], [1.415888, 5.935746, 0.379074], [2.994282, 3.839597, 1.090162], [1.420623, 1.740054, 1.788956], [2.98845, -0.379931, 2.459002], [1.396887, 4.525236, 3.232277], [3.007667, 2.487558, 3.94437], [1.414181, 0.319251, 4.491631], [1.334788, -1.221249, 15.020587], [1.480271, 3.281584, 13.796817], [9.36039, 1.034577, 13.567779], [1.582745, -1.097074, 12.57976], [9.414082, 3.792524, 11.785148], [1.523182, 1.669823, 11.22654], [9.420615, -0.377597, 10.56504], [1.549105, 4.462136, 9.748102], [9.402858, 2.449073, 8.998462], [1.534501, 0.292106, 8.502379], [0.005618, 5.198378, 7.819167], [1.476027, 3.033997, 6.302928], [9.358094, 0.761426, 6.489782], [2.962043, 5.193498, 5.256087], [6.142442, 3.580716, 15.820051], [4.584474, 1.426474, 16.317689], [6.127458, -0.615204, 17.086002], [4.565925, 4.29376, 17.828389], [6.1491, 2.163967, 18.500722], [4.573268, 0.073514, 19.193554], [6.144138, -2.031633, 19.916008], [4.568418, 5.938906, 0.371225], [6.152254, 3.839597, 1.090162], [4.572477, 1.743584, 1.779799], [6.1434, -0.379931, 2.459002], [4.551417, 4.530222, 3.19053], [6.161281, 2.487558, 3.94437], [4.565798, 0.352944, 4.483091], [4.490074, -1.224998, 15.02105], [4.631444, 3.276301, 13.793842], [3.058063, 1.030589, 13.589007], [4.732268, -1.094698, 12.579172], [3.120492, 3.792431, 11.798465], [4.676208, 1.6629, 11.230348], [3.119079, -0.390779, 10.549758], [4.693965, 4.464685, 9.715976], [3.104029, 2.425093, 9.036135], [4.687432, 0.257614, 8.491312], [3.092577, 5.17186, 7.70971], [4.63374, 3.047415, 6.772426], [3.050584, 0.777796, 6.492005], [6.018105, 5.193498, 5.256087], [9.292448, 3.578528, 15.820542], [7.735578, 1.425637, 16.320019], [9.278067, -0.617171, 17.090396], [7.717659, 4.292857, 17.831212], [9.299127, 2.161712, 18.50245], [7.725684, 0.071291, 19.199303], [9.295068, -2.036794, 19.919499], [7.720947, 5.935746, 0.379074], [9.299918, 3.837185, 1.099554], [7.724331, 1.740054, 1.788956], [9.292575, -0.390253, 2.481709], [7.705946, 4.525236, 3.232277], [9.311124, 2.488169, 3.951713], [7.717415, 0.319251, 4.491631], [7.645359, -1.221249, 15.020587], [7.782617, 3.281584, 13.796817], [6.209417, 1.030589, 13.589007], [7.881791, -1.097074, 12.57976], [6.254371, 3.792431, 11.798465], [7.829234, 1.669823, 11.22654], [6.26885, -0.390779, 10.549758], [7.838824, 4.462136, 9.748102], [6.248387, 2.425093, 9.036135], [7.840362, 0.292106, 8.502379], [6.371959, 5.17186, 7.70971], [7.791453, 3.033997, 6.302928], [6.212304, 0.777796, 6.492005], [9.216724, 5.192191, 5.363962]]}, "relaxed_by_dft_angstrom": {"symbols": ["Mo", "Mo", "Mo", "Mo", "Mo", "Mo", "Mo", "Mo", "Mo", "Mo", "Mo", "Mo", "Mo", "Mo", "Mo", "Mo", "Mo", "Mo", "Mo", "Mo", "Mo", "Mo", "Mo", "Mo", "Os", "Mo", "Mo", "Mo", "Mo", "Mo", "Mo", "Mo", "Mo", "Mo", "Mo", "Mo", "Mo", "Mo", "Mo", "Mo", "Mo", "Mo", "Mo", "Mo", "Mo", "Mo", "Mo", "Mo", "Mo", "Mo", "Mo", "Mo", "Mo", "Mo", "Mo", "Mo", "Mo", "Mo", "Mo", "Mo", "Mo", "Mo", "Mo", "Mo", "Mo", "Mo", "Mo", "Mo", "Mo", "Mo", "Mo", "Mo", "Mo", "Mo", "Mo", "Mo", "Mo", "Mo", "Mo", "Mo", "Mo", "Mo", "Mo", "Mo"], "cell": [[9.4533, 0.0, 0.0], [0.0, 7.046074, 0.0], [0.0, -3.053299, 20.233088]], "positions": [[2.959577, 3.552979, 15.831211], [1.399912, 1.397019, 16.315669], [2.902406, -0.641823, 17.085643], [1.360551, 4.269695, 17.837171], [2.944961, 2.135975, 18.504476], [1.370639, 0.045633, 19.196007], [2.938059, -2.057508, 19.915107], [1.362848, 5.909687, 0.381363], [2.941155, 3.812585, 1.094131], [1.363195, 1.711445, 1.783474], [2.941237, -0.401336, 2.460623], [1.344633, 4.495805, 3.231537], [2.954354, 2.452843, 3.936624], [1.383834, 0.29092, 4.493179], [1.199614, -1.243409, 15.0046], [1.53071, 3.275573, 13.799886], [9.405579, 1.04825, 13.545682], [1.70284, -1.066224, 12.572204], [9.498179, 3.840301, 11.787428], [1.613845, 1.702193, 11.214438], [9.520701, -0.338784, 10.557174], [1.659343, 4.489175, 9.73147], [9.495661, 2.484829, 9.003194], [1.599449, 0.299741, 8.483324], [0.070378, 5.235242, 7.810626], [1.468164, 3.080666, 6.264086], [9.391458, 0.797306, 6.4828], [2.861897, 5.192827, 5.249992], [6.11324, 3.556082, 15.832667], [4.549644, 1.397994, 16.3095], [6.054635, -0.641677, 17.087261], [4.511276, 4.269252, 17.834546], [6.097769, 2.136182, 18.504859], [4.523504, 0.048034, 19.191233], [6.086274, -2.059737, 19.919549], [4.516252, 5.908813, 0.380861], [6.095327, 3.811148, 1.095352], [4.519436, 1.717723, 1.784205], [6.091083, -0.406216, 2.473614], [4.501822, 4.500419, 3.218429], [6.107979, 2.444865, 3.946614], [4.523707, 0.309926, 4.499126], [4.35491, -1.246035, 15.007876], [4.683387, 3.267314, 13.79993], [3.100319, 1.044815, 13.582827], [4.860871, -1.066855, 12.580409], [3.203255, 3.842631, 11.810859], [4.767599, 1.701573, 11.236815], [3.216749, -0.348229, 10.556407], [4.803505, 4.503604, 9.733138], [3.189915, 2.47393, 9.040474], [4.761756, 0.301557, 8.50299], [3.276566, 5.227483, 7.731238], [4.653378, 3.110498, 6.779242], [3.06695, 0.8771, 6.502375], [5.965091, 5.178828, 5.270935], [9.265758, 3.550893, 15.834274], [7.699887, 1.397046, 16.316965], [9.207052, -0.641678, 17.08863], [7.662542, 4.269934, 17.836601], [9.246655, 2.134086, 18.507725], [7.673265, 0.045903, 19.200517], [9.238054, -2.061847, 19.915551], [7.665816, 5.909118, 0.38412], [9.242774, 3.807803, 1.10091], [7.66885, 1.708189, 1.791065], [9.238857, -0.412259, 2.477477], [7.657792, 4.491681, 3.237912], [9.260164, 2.442625, 3.945055], [7.686004, 0.271869, 4.507212], [7.51076, -1.242345, 15.003215], [7.833942, 3.284828, 13.80708], [6.256217, 1.046563, 13.575732], [8.005658, -1.06534, 12.570337], [6.344314, 3.839775, 11.808802], [7.921443, 1.715426, 11.22704], [6.366147, -0.346439, 10.549537], [7.94668, 4.501821, 9.739592], [6.335557, 2.474868, 9.036108], [7.914545, 0.346239, 8.506501], [6.494561, 5.226672, 7.700972], [7.771004, 3.037837, 6.26746], [6.215815, 0.822406, 6.50046], [9.169751, 5.186178, 5.334445]]}}, {"cell": "Σ5(210) tilt boundary with one Os", "site": "in place of one Mo, 0.2 Å from site 3, 12 neighbours at 2.52–3.20 Å and the next at 3.78", "energy_from_the_grain_eV": -0.988, "k_mesh": [4, 5, 2], "energy_eV": -423689.8983720538, "stress_GPa": [[2.4284, 0.0501, 0.0584], [0.0501, 3.1034, 0.2578], [0.0584, 0.2578, 0.1983]], "total_site_moment_bohr_magnetons": 0.0, "start_made_by": "relaxation in the learned potential PET-OMat", "start_angstrom": {"symbols": ["Mo", "Mo", "Mo", "Mo", "Mo", "Mo", "Mo", "Mo", "Mo", "Mo", "Mo", "Mo", "Mo", "Mo", "Mo", "Mo", "Mo", "Mo", "Mo", "Mo", "Mo", "Mo", "Mo", "Mo", "Mo", "Mo", "Mo", "Mo", "Mo", "Mo", "Mo", "Mo", "Mo", "Mo", "Mo", "Mo", "Mo", "Mo", "Mo", "Mo", "Mo", "Mo", "Mo", "Mo", "Mo", "Mo", "Mo", "Mo", "Mo", "Mo", "Mo", "Mo", "Mo", "Mo", "Mo", "Os", "Mo", "Mo", "Mo", "Mo", "Mo", "Mo", "Mo", "Mo", "Mo", "Mo", "Mo", "Mo", "Mo", "Mo", "Mo", "Mo", "Mo", "Mo", "Mo", "Mo", "Mo", "Mo", "Mo", "Mo", "Mo", "Mo", "Mo", "Mo"], "cell": [[9.4533, 0.0, 0.0], [0.0, 7.046074, 0.0], [0.0, -3.053299, 20.233088]], "positions": [[2.990463, 3.590521, 15.810853], [1.433374, 1.439251, 16.31995], [2.97642, -0.600265, 17.081467], [1.414825, 4.309468, 17.828621], [2.996617, 2.182179, 18.494926], [1.422168, 0.091008, 19.200371], [2.993131, -2.014694, 19.9139], [1.417318, 5.958179, 0.382892], [2.987047, 3.857757, 1.07742], [1.421377, 1.764763, 1.793067], [2.988399, -0.359075, 2.466691], [1.400317, 4.547147, 3.250674], [3.001329, 2.533451, 3.956385], [1.414698, 0.339701, 4.486933], [1.338974, -1.218092, 15.021101], [1.480344, 3.275829, 13.79182], [9.359568, 1.023474, 13.585083], [1.581168, -1.117008, 12.583827], [9.410818, 3.769715, 11.776933], [1.525108, 1.639703, 11.237134], [9.419806, -0.417064, 10.555672], [1.542865, 4.437944, 9.736533], [9.401635, 2.379996, 9.037027], [1.536332, 0.263719, 8.497591], [0.043772, 5.143583, 7.722075], [1.48264, 3.002566, 6.652583], [9.354477, 0.751254, 6.479641], [3.026336, 5.203718, 5.280839], [6.141348, 3.591153, 15.81072], [4.584498, 1.439112, 16.31805], [6.126967, -0.599228, 17.078576], [4.566086, 4.310932, 17.825195], [6.148027, 2.18291, 18.496932], [4.572736, 0.090515, 19.194559], [6.143968, -2.010571, 19.913353], [4.566767, 5.961901, 0.371679], [6.148818, 3.86174, 1.087156], [4.572083, 1.770844, 1.790426], [6.141475, -0.347271, 2.452854], [4.54629, 4.552621, 3.185276], [6.160024, 2.551413, 3.975513], [4.575226, 0.376144, 4.474445], [4.487182, -1.218767, 15.015494], [4.633081, 3.274977, 13.789202], [3.059013, 1.023474, 13.585083], [4.736933, -1.117951, 12.574088], [3.115146, 3.769715, 11.776933], [4.677972, 1.639484, 11.227351], [3.119224, -0.417064, 10.555672], [4.699435, 4.436451, 9.708795], [3.101881, 2.379996, 9.037027], [4.685799, 0.239336, 8.493076], [3.118565, 5.143583, 7.722075], [4.651613, 2.989545, 6.670634], [3.059511, 0.751254, 6.479641], [6.065624, 5.213107, 5.182267], [9.292233, 3.590521, 15.810853], [7.73555, 1.439112, 16.31805], [9.277515, -0.600265, 17.081467], [7.716865, 4.310932, 17.825195], [9.299438, 2.182179, 18.494926], [7.7249, 0.090515, 19.194559], [9.294805, -2.014694, 19.9139], [7.721169, 5.961901, 0.371679], [9.310589, 3.857757, 1.07742], [7.723972, 1.770844, 1.790426], [9.294551, -0.359075, 2.466691], [7.707644, 4.552621, 3.185276], [9.318719, 2.533451, 3.956385], [7.70747, 0.376144, 4.474445], [7.644066, -1.218767, 15.015494], [7.780907, 3.274977, 13.789202], [6.20929, 1.020441, 13.573134], [7.878703, -1.117951, 12.574088], [6.262982, 3.767209, 11.772673], [7.825544, 1.639484, 11.227351], [6.269515, -0.425747, 10.536393], [7.839596, 4.436451, 9.708795], [6.251758, 2.384376, 9.025343], [7.840165, 0.239336, 8.493076], [6.307818, 5.144037, 7.633063], [7.766967, 2.989545, 6.670634], [6.206994, 0.727308, 6.482372], [9.104912, 5.203718, 5.280839]]}, "relaxed_by_dft_angstrom": {"symbols": ["Mo", "Mo", "Mo", "Mo", "Mo", "Mo", "Mo", "Mo", "Mo", "Mo", "Mo", "Mo", "Mo", "Mo", "Mo", "Mo", "Mo", "Mo", "Mo", "Mo", "Mo", "Mo", "Mo", "Mo", "Mo", "Mo", "Mo", "Mo", "Mo", "Mo", "Mo", "Mo", "Mo", "Mo", "Mo", "Mo", "Mo", "Mo", "Mo", "Mo", "Mo", "Mo", "Mo", "Mo", "Mo", "Mo", "Mo", "Mo", "Mo", "Mo", "Mo", "Mo", "Mo", "Mo", "Mo", "Os", "Mo", "Mo", "Mo", "Mo", "Mo", "Mo", "Mo", "Mo", "Mo", "Mo", "Mo", "Mo", "Mo", "Mo", "Mo", "Mo", "Mo", "Mo", "Mo", "Mo", "Mo", "Mo", "Mo", "Mo", "Mo", "Mo", "Mo", "Mo"], "cell": [[9.4533, 0.0, 0.0], [0.0, 7.046074, 0.0], [0.0, -3.053299, 20.233088]], "positions": [[2.958861, 3.553046, 15.829398], [1.395932, 1.401695, 16.322899], [2.901548, -0.640047, 17.086885], [1.358425, 4.272527, 17.840728], [2.941584, 2.135842, 18.501737], [1.366741, 0.044767, 19.204675], [2.934616, -2.063355, 19.914184], [1.359863, 5.90925, 0.383223], [2.929209, 3.805438, 1.08372], [1.361213, 1.705817, 1.789932], [2.937847, -0.4097, 2.472264], [1.346284, 4.492039, 3.231017], [2.951201, 2.455619, 3.939862], [1.375201, 0.265025, 4.509049], [1.205972, -1.236681, 15.006707], [1.522249, 3.293487, 13.800905], [9.406112, 1.056951, 13.545581], [1.705052, -1.060987, 12.576443], [9.496931, 3.83868, 11.784386], [1.614221, 1.712965, 11.230468], [9.52025, -0.351734, 10.545862], [1.651943, 4.510924, 9.72976], [9.490213, 2.456983, 9.02164], [1.622011, 0.345676, 8.497803], [0.179044, 5.222957, 7.702486], [1.488552, 3.084658, 6.225248], [9.364097, 0.812846, 6.490119], [2.867797, 5.180289, 5.258443], [6.110191, 3.552926, 15.828777], [4.548022, 1.399949, 16.314562], [6.051155, -0.642319, 17.088066], [4.509543, 4.270399, 17.838935], [6.091791, 2.137091, 18.501967], [4.518704, 0.04322, 19.198847], [6.082797, -2.057935, 19.92217], [4.509948, 5.907276, 0.386088], [6.087958, 3.812922, 1.096704], [4.516186, 1.705097, 1.802546], [6.089312, -0.398472, 2.46721], [4.488183, 4.482521, 3.2222], [6.099989, 2.471995, 3.967766], [4.539925, 0.271006, 4.522427], [4.359107, -1.237323, 15.008253], [4.67769, 3.295622, 13.802157], [3.100116, 1.056876, 13.566811], [4.862997, -1.060021, 12.581631], [3.196471, 3.840001, 11.790421], [4.771503, 1.706966, 11.238676], [3.220013, -0.345923, 10.563974], [4.809157, 4.502399, 9.722458], [3.188699, 2.468589, 9.034221], [4.762365, 0.317039, 8.516415], [3.284576, 5.232838, 7.730284], [4.677369, 3.074088, 6.707956], [3.080023, 0.864295, 6.483511], [6.070854, 5.181017, 5.169376], [9.261466, 3.554625, 15.830228], [7.698273, 1.400981, 16.316131], [9.203517, -0.640085, 17.084193], [7.659226, 4.272055, 17.83779], [9.24498, 2.134878, 18.497865], [7.668861, 0.04752, 19.196302], [9.232351, -2.061579, 19.91259], [7.662179, 5.911579, 0.383316], [9.244912, 3.809393, 1.081414], [7.662405, 1.72281, 1.794177], [9.239455, -0.401478, 2.476097], [7.656504, 4.502606, 3.211308], [9.263079, 2.466674, 3.945137], [7.67669, 0.322995, 4.496271], [7.51086, -1.23918, 15.002394], [7.829639, 3.29267, 13.799434], [6.254854, 1.055882, 13.570897], [8.010061, -1.061524, 12.574804], [6.350583, 3.833942, 11.785473], [7.918734, 1.704959, 11.228389], [6.373478, -0.362281, 10.548473], [7.949361, 4.498921, 9.706755], [6.336272, 2.448963, 9.034079], [7.908395, 0.297988, 8.500942], [6.41723, 5.212508, 7.661258], [7.812247, 3.040048, 6.690038], [6.201577, 0.782185, 6.504588], [9.076451, 5.179272, 5.287635]]}}], "run_times": ["r²SCAN equation of state in the DFT code (1 atoms): 13 s on 16 vCPUs (Intel Xeon).", "vibrations with the learned potential PET-OMat (128 atoms): 84 s on 16 vCPUs (AMD EPYC).", "search for sites, and vibrations, with the learned potential PET-OMat, 4 runs (84 to 128 atoms): 96 to 186 s each on 16 vCPUs (AMD EPYC, Intel Xeon).", "r²SCAN relaxation, 10 runs (84 to 128 atoms): 46 to 1,599 s each on 16 vCPUs (AMD EPYC, Intel Xeon).", "search for the boundary's structure with the learned potential PET-OMat, 3 runs (84 to 108 atoms): 34 to 50 s each on 16 vCPUs (AMD EPYC).", "r²SCAN relaxation, 3 runs (96 atoms): 144 to 606 s each on 60 vCPUs (AMD EPYC)."]}